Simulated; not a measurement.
{"material": "C in Mo at 500 K", "family": "solutes at the grain boundaries of liners, plugs and other chip metals", "design": {"metal": "Mo", "solute": "C", "kelvin": 500}, "subject": "A solute's segregation to high-angle grain boundaries of a metal", "method": "The DFT code: r²SCAN with PAW at 420 eV and Gaussian smearing of 0.2 eV, extrapolated to none, with spin where the host is Co, and a starting spin on solutes that may keep one. One solute lies in a crystal of 96 to 128 atoms, or at one of three high-angle boundaries in a periodic bicrystal of 80 to 112. The learned potential PET-OMat (or PET-MAD, for Ti, and for O and F in Co, Mo and W) picks up to four sites at each, and DFT relaxes them. The boundaries' widths, the harmonic vibrations and the thermal expansion come from such a potential. White and Coghlan's isotherm combines the sites. Each energy is corrected, from DFT's stress, for the strain that the cell would release if the grain could swell or the boundary widen. The boundary's stiffness is the potential's.", "check_against_measurements": {"summary": "No usable free energy of one solute was found measured in any of these metals, so the checks are on others. On fourteen pairs in Cu, Ni, Al, Pt and Nb, the change between two solutes was 0.28 eV off, against 0.46 for predicting no change, and on ten in Fe it was 0.55 against 0.35, mostly since P and S were 1.1 and 0.7 eV too strong, with nearly every large change in the right direction. The measured values were about 0.6 of ours, so the error grows with the strength. Four pairs in hcp metals were checked, which is too few for a verdict. Ca and Y in Mg (−0.37 and −0.25 eV) were near the −0.32 and −0.27 that we derived from single boundaries' profiles (Mouhib 2024, whose own value from the peak is about −0.16, and Robson 2016). Co and Cr in Zr were too strong by 1.2 and 0.5 eV, against tracer diffusion's −0.07 and 0 (Corvalán Moya 2007), and the cause is unchecked. In an as-grown Ru film, which needn't be at equilibrium, one impurity that segregates in our calculation wasn't enriched at the boundaries (Wang and co-workers). Nothing checks the deepest site or the added volume, and the clean boundaries' energies, which the reports print, failed a check against hot metals, by threefold in W and Mo.", "properties": {"free energy of segregation to the boundaries": {"bar": "unchecked", "least_change_taken_as_resolved": "0.7 eV"}}, "failed": {"a clean boundary's energy": "an error in a change of 0.60 in the logarithm, against a bar of 0.30 and 0.50 for predicting no change"}}, "limits": "Three ordered boundaries stand for a polycrystal's. The sites fill independently, so solutes neither attract nor repel one another, beyond their own images 5 to 10 Å away. Whether the solute would dissolve or precipitate isn't tested. A site is set aside if the boundary rebuilds around it and stays so without the solute. In the small cell one grain can slide about 1 Å towards a solute. Such sites are kept, and their number is rough. A solute with no preference comes out near −0.05 eV, since the sites that are counted can make several monolayers. The boundaries in Ti, hcp Co and Au include twins or other boundaries of low energy, since some that are more general rebuild in the potential. r²SCAN in the DFT code gives hcp Co a fault of −75 mJ/m², against a measured 27 (Korner 1983), and magnetises Pd, which is held nonmagnetic here. The causes are unchecked. A solute with spin starts from one state in each cell, and no lower one is sought. In test cells of non-magnetic metals, of which only Cu's had a grain boundary, other starts lowered none by more than 0.13 eV, except Co in Au (0.7 eV). At the twist boundaries of Ti and hcp Co, the k-mesh lacks some of the cell's symmetry along its long axis, which the DFT code may warn of. The effect wasn't measured.", "values": [{"property": "volume that one dissolved atom adds", "value": 8.51, "unit": "Å³"}, {"property": "free energy of segregation to the boundaries", "value": -2.247, "unit": "eV"}, {"property": "segregation energy at the deepest site that was calculated", "value": -2.839, "unit": "eV"}], "free_energy_of_segregation_eV_by_kelvin": {"400": -2.295, "500": -2.247, "600": -2.202, "700": -2.158, "800": -2.113, "900": -2.067}, "report": "Mo is bcc here, with a = 3.151 Å and a bulk modulus of 271 GPa.\nIn the grain, C (interstitial, 6 neighbours at 1.94–2.18 Å and the next at 3.54) changes the volume by +8.51 Å³, or +54% of one Mo atom's. The learned potential PET-OMat relaxed that cell, and r²SCAN relaxed it further.\nThe energy to move one C from the grain to each site, without vibrations, so that a negative one attracts it. The learned potential PET-OMat picked and first relaxed these sites, and r²SCAN in the DFT code relaxed them further wherever its forces asked for that. A site's number names a place in that clean boundary, and is the same for every solute in this metal. Its count can take in other sites that are nearly alike.\n  Σ3(111) tilt, clean 2.05 J/m² at 0 K:\n    -2.40 eV, counted as 5.8 sites/nm² (interstitial, 6 neighbours at 2.12–2.16 Å and the next at 3.41)\n  Σ5(310) tilt, clean 1.83 J/m² at 0 K:\n    -2.32 eV, counted as 6.4 sites/nm² (interstitial, 8 neighbours at 2.20–2.58 Å and the next at 3.47)\n  Σ5(210) tilt, clean 2.24 J/m² at 0 K:\n    -2.84 eV, counted as 4.5 sites/nm² (interstitial, 8 neighbours at 2.23–2.33 Å and the next at 3.24)\n    -2.59 eV, counted as 4.5 sites/nm² (interstitial, 6 neighbours at 2.07–2.19 Å and the next at 3.45)\n    -2.53 eV, counted as 4.5 sites/nm² (interstitial, 6 neighbours at 2.07–2.18 Å and the next at 3.47)\n    Sites set aside, since the metal stayed rebuilt in the potential once the solute was gone: 2.\nTo the three boundaries together, at 500 K and a quarter of a monolayer, the free energy of segregation is -2.25 eV. It would be -2.44 without the vibrations and thermal expansion, which are the learned potential's, on the structures that it relaxed.", "cells": [{"cell": "clean grain", "k_mesh": [6, 6, 6], "energy_eV": -635852.1504372944, "stress_GPa": [[0.0661, 0.0, -0.0], [0.0, 0.0661, 0.0], [-0.0, 0.0, 0.0661]], "total_site_moment_bohr_magnetons": 0.0, "start_made_by": "the ideal lattice", "start_angstrom": {"symbols": ["Mo", "Mo", "Mo", "Mo", "Mo", "Mo", "Mo", "Mo", "Mo", "Mo", "Mo", "Mo", "Mo", "Mo", "Mo", "Mo", "Mo", "Mo", "Mo", "Mo", "Mo", "Mo", "Mo", "Mo", "Mo", "Mo", "Mo", "Mo", "Mo", "Mo", "Mo", "Mo", "Mo", "Mo", "Mo", "Mo", "Mo", "Mo", "Mo", "Mo", "Mo", "Mo", "Mo", "Mo", "Mo", "Mo", "Mo", "Mo", "Mo", "Mo", "Mo", "Mo", "Mo", "Mo", "Mo", "Mo", "Mo", "Mo", "Mo", "Mo", "Mo", "Mo", "Mo", "Mo", "Mo", "Mo", "Mo", "Mo", "Mo", "Mo", "Mo", "Mo", "Mo", "Mo", "Mo", "Mo", "Mo", "Mo", "Mo", "Mo", "Mo", "Mo", "Mo", "Mo", "Mo", "Mo", "Mo", "Mo", "Mo", "Mo", "Mo", "Mo", "Mo", "Mo", "Mo", "Mo", "Mo", "Mo", "Mo", "Mo", "Mo", "Mo", "Mo", "Mo", "Mo", "Mo", "Mo", "Mo", "Mo", "Mo", "Mo", "Mo", "Mo", "Mo", "Mo", "Mo", "Mo", "Mo", "Mo", "Mo", "Mo", "Mo", "Mo", "Mo", "Mo", "Mo", "Mo", "Mo"], "cell": [[12.6044, 0.0, 0.0], [0.0, 12.6044, 0.0], [0.0, 0.0, 12.6044]], "positions": [[0.0, 0.0, 0.0], [1.57555, 1.57555, 1.57555], [0.0, 0.0, 3.1511], [1.57555, 1.57555, 4.72665], [0.0, 0.0, 6.3022], [1.57555, 1.57555, 7.87775], [0.0, 0.0, 9.4533], [1.57555, 1.57555, 11.02885], [0.0, 3.1511, 0.0], [1.57555, 4.72665, 1.57555], [0.0, 3.1511, 3.1511], [1.57555, 4.72665, 4.72665], [0.0, 3.1511, 6.3022], [1.57555, 4.72665, 7.87775], [0.0, 3.1511, 9.4533], [1.57555, 4.72665, 11.02885], [0.0, 6.3022, 0.0], [1.57555, 7.87775, 1.57555], [0.0, 6.3022, 3.1511], [1.57555, 7.87775, 4.72665], [0.0, 6.3022, 6.3022], [1.57555, 7.87775, 7.87775], [0.0, 6.3022, 9.4533], [1.57555, 7.87775, 11.02885], [0.0, 9.4533, 0.0], [1.57555, 11.02885, 1.57555], [0.0, 9.4533, 3.1511], [1.57555, 11.02885, 4.72665], [0.0, 9.4533, 6.3022], [1.57555, 11.02885, 7.87775], [0.0, 9.4533, 9.4533], [1.57555, 11.02885, 11.02885], [3.1511, 0.0, 0.0], [4.72665, 1.57555, 1.57555], [3.1511, 0.0, 3.1511], [4.72665, 1.57555, 4.72665], [3.1511, 0.0, 6.3022], [4.72665, 1.57555, 7.87775], [3.1511, 0.0, 9.4533], [4.72665, 1.57555, 11.02885], [3.1511, 3.1511, 0.0], [4.72665, 4.72665, 1.57555], [3.1511, 3.1511, 3.1511], [4.72665, 4.72665, 4.72665], [3.1511, 3.1511, 6.3022], [4.72665, 4.72665, 7.87775], [3.1511, 3.1511, 9.4533], [4.72665, 4.72665, 11.02885], [3.1511, 6.3022, 0.0], [4.72665, 7.87775, 1.57555], [3.1511, 6.3022, 3.1511], [4.72665, 7.87775, 4.72665], [3.1511, 6.3022, 6.3022], [4.72665, 7.87775, 7.87775], [3.1511, 6.3022, 9.4533], [4.72665, 7.87775, 11.02885], [3.1511, 9.4533, 0.0], [4.72665, 11.02885, 1.57555], [3.1511, 9.4533, 3.1511], [4.72665, 11.02885, 4.72665], [3.1511, 9.4533, 6.3022], [4.72665, 11.02885, 7.87775], [3.1511, 9.4533, 9.4533], [4.72665, 11.02885, 11.02885], [6.3022, 0.0, 0.0], [7.87775, 1.57555, 1.57555], [6.3022, 0.0, 3.1511], [7.87775, 1.57555, 4.72665], [6.3022, 0.0, 6.3022], [7.87775, 1.57555, 7.87775], [6.3022, 0.0, 9.4533], [7.87775, 1.57555, 11.02885], [6.3022, 3.1511, 0.0], [7.87775, 4.72665, 1.57555], [6.3022, 3.1511, 3.1511], [7.87775, 4.72665, 4.72665], [6.3022, 3.1511, 6.3022], [7.87775, 4.72665, 7.87775], [6.3022, 3.1511, 9.4533], [7.87775, 4.72665, 11.02885], [6.3022, 6.3022, 0.0], [7.87775, 7.87775, 1.57555], [6.3022, 6.3022, 3.1511], [7.87775, 7.87775, 4.72665], [6.3022, 6.3022, 6.3022], [7.87775, 7.87775, 7.87775], [6.3022, 6.3022, 9.4533], [7.87775, 7.87775, 11.02885], [6.3022, 9.4533, 0.0], [7.87775, 11.02885, 1.57555], [6.3022, 9.4533, 3.1511], [7.87775, 11.02885, 4.72665], [6.3022, 9.4533, 6.3022], [7.87775, 11.02885, 7.87775], [6.3022, 9.4533, 9.4533], [7.87775, 11.02885, 11.02885], [9.4533, 0.0, 0.0], [11.02885, 1.57555, 1.57555], [9.4533, 0.0, 3.1511], [11.02885, 1.57555, 4.72665], [9.4533, 0.0, 6.3022], [11.02885, 1.57555, 7.87775], [9.4533, 0.0, 9.4533], [11.02885, 1.57555, 11.02885], [9.4533, 3.1511, 0.0], [11.02885, 4.72665, 1.57555], [9.4533, 3.1511, 3.1511], [11.02885, 4.72665, 4.72665], [9.4533, 3.1511, 6.3022], [11.02885, 4.72665, 7.87775], [9.4533, 3.1511, 9.4533], [11.02885, 4.72665, 11.02885], [9.4533, 6.3022, 0.0], [11.02885, 7.87775, 1.57555], [9.4533, 6.3022, 3.1511], [11.02885, 7.87775, 4.72665], [9.4533, 6.3022, 6.3022], [11.02885, 7.87775, 7.87775], [9.4533, 6.3022, 9.4533], [11.02885, 7.87775, 11.02885], [9.4533, 9.4533, 0.0], [11.02885, 11.02885, 1.57555], [9.4533, 9.4533, 3.1511], [11.02885, 11.02885, 4.72665], [9.4533, 9.4533, 6.3022], [11.02885, 11.02885, 7.87775], [9.4533, 9.4533, 9.4533], [11.02885, 11.02885, 11.02885]]}, "relaxed_by_dft_angstrom": {"symbols": ["Mo", "Mo", "Mo", "Mo", "Mo", "Mo", "Mo", "Mo", "Mo", "Mo", "Mo", "Mo", "Mo", "Mo", "Mo", "Mo", "Mo", "Mo", "Mo", "Mo", "Mo", "Mo", "Mo", "Mo", "Mo", "Mo", "Mo", "Mo", "Mo", "Mo", "Mo", "Mo", "Mo", "Mo", "Mo", "Mo", "Mo", "Mo", "Mo", "Mo", "Mo", "Mo", "Mo", "Mo", "Mo", "Mo", "Mo", "Mo", "Mo", "Mo", "Mo", "Mo", "Mo", "Mo", "Mo", "Mo", "Mo", "Mo", "Mo", "Mo", "Mo", "Mo", "Mo", "Mo", "Mo", "Mo", "Mo", "Mo", "Mo", "Mo", "Mo", "Mo", "Mo", "Mo", "Mo", "Mo", "Mo", "Mo", "Mo", "Mo", "Mo", "Mo", "Mo", "Mo", "Mo", "Mo", "Mo", "Mo", "Mo", "Mo", "Mo", "Mo", "Mo", "Mo", "Mo", "Mo", "Mo", "Mo", "Mo", "Mo", "Mo", "Mo", "Mo", "Mo", "Mo", "Mo", "Mo", "Mo", "Mo", "Mo", "Mo", "Mo", "Mo", "Mo", "Mo", "Mo", "Mo", "Mo", "Mo", "Mo", "Mo", "Mo", "Mo", "Mo", "Mo", "Mo", "Mo", "Mo"], "cell": [[12.6044, 0.0, 0.0], [0.0, 12.6044, 0.0], [0.0, 0.0, 12.6044]], "positions": [[0.0, 0.0, 0.0], [1.57555, 1.57555, 1.57555], [0.0, 0.0, 3.1511], [1.57555, 1.57555, 4.72665], [0.0, 0.0, 6.3022], [1.57555, 1.57555, 7.87775], [0.0, 0.0, 9.4533], [1.57555, 1.57555, 11.02885], [0.0, 3.1511, 0.0], [1.57555, 4.72665, 1.57555], [0.0, 3.1511, 3.1511], [1.57555, 4.72665, 4.72665], [0.0, 3.1511, 6.3022], [1.57555, 4.72665, 7.87775], [0.0, 3.1511, 9.4533], [1.57555, 4.72665, 11.02885], [0.0, 6.3022, 0.0], [1.57555, 7.87775, 1.57555], [0.0, 6.3022, 3.1511], [1.57555, 7.87775, 4.72665], [0.0, 6.3022, 6.3022], [1.57555, 7.87775, 7.87775], [0.0, 6.3022, 9.4533], [1.57555, 7.87775, 11.02885], [0.0, 9.4533, 0.0], [1.57555, 11.02885, 1.57555], [0.0, 9.4533, 3.1511], [1.57555, 11.02885, 4.72665], [0.0, 9.4533, 6.3022], [1.57555, 11.02885, 7.87775], [0.0, 9.4533, 9.4533], [1.57555, 11.02885, 11.02885], [3.1511, 0.0, 0.0], [4.72665, 1.57555, 1.57555], [3.1511, 0.0, 3.1511], [4.72665, 1.57555, 4.72665], [3.1511, 0.0, 6.3022], [4.72665, 1.57555, 7.87775], [3.1511, 0.0, 9.4533], [4.72665, 1.57555, 11.02885], [3.1511, 3.1511, 0.0], [4.72665, 4.72665, 1.57555], [3.1511, 3.1511, 3.1511], [4.72665, 4.72665, 4.72665], [3.1511, 3.1511, 6.3022], [4.72665, 4.72665, 7.87775], [3.1511, 3.1511, 9.4533], [4.72665, 4.72665, 11.02885], [3.1511, 6.3022, 0.0], [4.72665, 7.87775, 1.57555], [3.1511, 6.3022, 3.1511], [4.72665, 7.87775, 4.72665], [3.1511, 6.3022, 6.3022], [4.72665, 7.87775, 7.87775], [3.1511, 6.3022, 9.4533], [4.72665, 7.87775, 11.02885], [3.1511, 9.4533, 0.0], [4.72665, 11.02885, 1.57555], [3.1511, 9.4533, 3.1511], [4.72665, 11.02885, 4.72665], [3.1511, 9.4533, 6.3022], [4.72665, 11.02885, 7.87775], [3.1511, 9.4533, 9.4533], [4.72665, 11.02885, 11.02885], [6.3022, 0.0, 0.0], [7.87775, 1.57555, 1.57555], [6.3022, 0.0, 3.1511], [7.87775, 1.57555, 4.72665], [6.3022, 0.0, 6.3022], [7.87775, 1.57555, 7.87775], [6.3022, 0.0, 9.4533], [7.87775, 1.57555, 11.02885], [6.3022, 3.1511, 0.0], [7.87775, 4.72665, 1.57555], [6.3022, 3.1511, 3.1511], [7.87775, 4.72665, 4.72665], [6.3022, 3.1511, 6.3022], [7.87775, 4.72665, 7.87775], [6.3022, 3.1511, 9.4533], [7.87775, 4.72665, 11.02885], [6.3022, 6.3022, 0.0], [7.87775, 7.87775, 1.57555], [6.3022, 6.3022, 3.1511], [7.87775, 7.87775, 4.72665], [6.3022, 6.3022, 6.3022], [7.87775, 7.87775, 7.87775], [6.3022, 6.3022, 9.4533], [7.87775, 7.87775, 11.02885], [6.3022, 9.4533, 0.0], [7.87775, 11.02885, 1.57555], [6.3022, 9.4533, 3.1511], [7.87775, 11.02885, 4.72665], [6.3022, 9.4533, 6.3022], [7.87775, 11.02885, 7.87775], [6.3022, 9.4533, 9.4533], [7.87775, 11.02885, 11.02885], [9.4533, 0.0, 0.0], [11.02885, 1.57555, 1.57555], [9.4533, 0.0, 3.1511], [11.02885, 1.57555, 4.72665], [9.4533, 0.0, 6.3022], [11.02885, 1.57555, 7.87775], [9.4533, 0.0, 9.4533], [11.02885, 1.57555, 11.02885], [9.4533, 3.1511, 0.0], [11.02885, 4.72665, 1.57555], [9.4533, 3.1511, 3.1511], [11.02885, 4.72665, 4.72665], [9.4533, 3.1511, 6.3022], [11.02885, 4.72665, 7.87775], [9.4533, 3.1511, 9.4533], [11.02885, 4.72665, 11.02885], [9.4533, 6.3022, 0.0], [11.02885, 7.87775, 1.57555], [9.4533, 6.3022, 3.1511], [11.02885, 7.87775, 4.72665], [9.4533, 6.3022, 6.3022], [11.02885, 7.87775, 7.87775], [9.4533, 6.3022, 9.4533], [11.02885, 7.87775, 11.02885], [9.4533, 9.4533, 0.0], [11.02885, 11.02885, 1.57555], [9.4533, 9.4533, 3.1511], [11.02885, 11.02885, 4.72665], [9.4533, 9.4533, 6.3022], [11.02885, 11.02885, 7.87775], [9.4533, 9.4533, 9.4533], [11.02885, 11.02885, 11.02885]]}}, {"cell": "grain with one C", "site": "interstitial, 6 neighbours at 1.94–2.18 Å and the next at 3.54", "energy_from_the_grain_eV": 0.0, "k_mesh": [6, 6, 6], "energy_eV": -636102.2494895277, "stress_GPa": [[-2.0639, 0.0, -0.0], [0.0, -0.5951, -0.0], [-0.0, -0.0, -0.5951]], "total_site_moment_bohr_magnetons": 0.0, "start_made_by": "relaxation in the learned potential PET-OMat", "start_angstrom": {"symbols": ["Mo", "Mo", "Mo", "Mo", "Mo", "Mo", "Mo", "Mo", "Mo", "Mo", "Mo", "Mo", "Mo", "Mo", "Mo", "Mo", "Mo", "Mo", "Mo", "Mo", "Mo", "Mo", "Mo", "Mo", "Mo", "Mo", "Mo", "Mo", "Mo", "Mo", "Mo", "Mo", "Mo", "Mo", "Mo", "Mo", "Mo", "Mo", "Mo", "Mo", "Mo", "Mo", "Mo", "Mo", "Mo", "Mo", "Mo", "Mo", "Mo", "Mo", "Mo", "Mo", "Mo", "Mo", "Mo", "Mo", "Mo", "Mo", "Mo", "Mo", "Mo", "Mo", "Mo", "Mo", "Mo", "Mo", "Mo", "Mo", "Mo", "Mo", "Mo", "Mo", "Mo", "Mo", "Mo", "Mo", "Mo", "Mo", "Mo", "Mo", "Mo", "Mo", "Mo", "Mo", "Mo", "Mo", "Mo", "Mo", "Mo", "Mo", "Mo", "Mo", "Mo", "Mo", "Mo", "Mo", "Mo", "Mo", "Mo", "Mo", "Mo", "Mo", "Mo", "Mo", "Mo", "Mo", "Mo", "Mo", "Mo", "Mo", "Mo", "Mo", "Mo", "Mo", "Mo", "Mo", "Mo", "Mo", "Mo", "Mo", "Mo", "Mo", "Mo", "Mo", "Mo", "Mo", "Mo", "Mo", "C"], "cell": [[12.6044, 0.0, 0.0], [0.0, 12.6044, 0.0], [0.0, 0.0, 12.6044]], "positions": [[-0.370644, 0.001288, 0.004481], [1.576195, 1.538097, 1.541291], [-0.016087, 0.001288, 3.158924], [1.576195, 1.572607, 4.717167], [0.004395, 0.001288, 6.306681], [1.576195, 1.572607, 7.896196], [-0.016087, 0.001288, 9.454439], [1.576195, 1.538097, 11.072072], [-0.016087, 3.155731, 0.004481], [1.576195, 4.713973, 1.5758], [0.000963, 3.156628, 3.159822], [1.576195, 4.726105, 4.729298], [0.003829, 3.151243, 6.306681], [1.576195, 4.726105, 7.884065], [0.000963, 3.156628, 9.453541], [1.576195, 4.713973, 11.037563], [0.004395, 6.303488, 0.004481], [1.576195, 7.893002, 1.5758], [0.003829, 6.303488, 3.154437], [1.576195, 7.880871, 4.729298], [0.004066, 6.303488, 6.306681], [1.576195, 7.880871, 7.884065], [0.003829, 6.303488, 9.458926], [1.576195, 7.893002, 11.037563], [-0.016087, 9.451245, 0.004481], [1.576195, 11.068879, 1.541291], [0.000963, 9.450347, 3.159822], [1.576195, 11.034369, 4.717167], [0.003829, 9.455733, 6.306681], [1.576195, 11.034369, 7.896196], [0.000963, 9.450347, 9.453541], [1.576195, 11.068879, 11.072072], [3.523035, 0.001288, 0.004481], [4.774485, 1.610295, 1.613489], [3.168477, 0.001288, 3.158924], [4.726633, 1.579329, 4.738452], [3.147996, 0.001288, 6.306681], [4.726633, 1.579329, 7.874911], [3.168477, 0.001288, 9.454439], [4.774485, 1.610295, 10.999874], [3.168477, 3.155731, 0.004481], [4.726633, 4.735259, 1.582522], [3.151428, 3.156628, 3.159822], [4.724733, 4.730427, 4.733621], [3.148562, 3.151243, 6.306681], [4.724733, 4.730427, 7.879742], [3.151428, 3.156628, 9.453541], [4.726633, 4.735259, 11.030841], [3.147996, 6.303488, 0.004481], [4.726633, 7.871717, 1.582522], [3.148562, 6.303488, 3.154437], [4.724733, 7.876548, 4.733621], [3.148325, 6.303488, 6.306681], [4.724733, 7.876548, 7.879742], [3.148562, 6.303488, 9.458926], [4.726633, 7.871717, 11.030841], [3.168477, 9.451245, 0.004481], [4.774485, 10.996681, 1.613489], [3.151428, 9.450347, 3.159822], [4.726633, 11.027647, 4.738452], [3.148562, 9.455733, 6.306681], [4.726633, 11.027647, 7.874911], [3.151428, 9.450347, 9.453541], [4.774485, 10.996681, 10.999874], [6.382178, 0.001288, 0.004481], [7.878395, 1.589057, 1.592251], [6.314578, 0.001288, 3.167576], [7.878395, 1.580566, 4.738721], [6.301907, 0.001288, 6.306681], [7.878395, 1.580566, 7.874642], [6.314578, 0.001288, 9.445787], [7.878395, 1.589057, 11.021112], [6.314578, 3.164382, 0.004481], [7.878395, 4.735527, 1.58376], [6.306163, 3.164606, 3.1678], [7.878395, 4.729957, 4.733151], [6.300162, 3.152943, 6.306681], [7.878395, 4.729957, 7.880212], [6.306163, 3.164606, 9.445563], [7.878395, 4.735527, 11.029603], [6.301907, 6.303488, 0.004481], [7.878395, 7.871448, 1.58376], [6.300162, 6.303488, 3.156137], [7.878395, 7.877019, 4.733151], [6.299861, 6.303488, 6.306681], [7.878395, 7.877019, 7.880212], [6.300162, 6.303488, 9.457226], [7.878395, 7.871448, 11.029603], [6.314578, 9.442593, 0.004481], [7.878395, 11.017918, 1.592251], [6.306163, 9.442369, 3.1678], [7.878395, 11.026409, 4.738721], [6.300162, 9.454033, 6.306681], [7.878395, 11.026409, 7.874642], [6.306163, 9.442369, 9.445563], [7.878395, 11.017918, 11.021112], [9.374613, 0.001288, 0.004481], [10.982306, 1.610295, 1.613489], [9.442213, 0.001288, 3.167576], [11.030158, 1.579329, 4.738452], [9.454884, 0.001288, 6.306681], [11.030158, 1.579329, 7.874911], [9.442213, 0.001288, 9.445787], [10.982306, 1.610295, 10.999874], [9.442213, 3.164382, 0.004481], [11.030158, 4.735259, 1.582522], [9.450628, 3.164606, 3.1678], [11.032058, 4.730427, 4.733621], [9.456629, 3.152943, 6.306681], [11.032058, 4.730427, 7.879742], [9.450628, 3.164606, 9.445563], [11.030158, 4.735259, 11.030841], [9.454884, 6.303488, 0.004481], [11.030158, 7.871717, 1.582522], [9.456629, 6.303488, 3.156137], [11.032058, 7.876548, 4.733621], [9.45693, 6.303488, 6.306681], [11.032058, 7.876548, 7.879742], [9.456629, 6.303488, 9.457226], [11.030158, 7.871717, 11.030841], [9.442213, 9.442593, 0.004481], [10.982306, 10.996681, 1.613489], [9.450628, 9.442369, 3.1678], [11.030158, 11.027647, 4.738452], [9.456629, 9.454033, 6.306681], [11.030158, 11.027647, 7.874911], [9.450628, 9.442369, 9.445563], [10.982306, 10.996681, 10.999874], [1.576195, 0.001288, 0.004481]]}, "relaxed_by_dft_angstrom": {"symbols": ["Mo", "Mo", "Mo", "Mo", "Mo", "Mo", "Mo", "Mo", "Mo", "Mo", "Mo", "Mo", "Mo", "Mo", "Mo", "Mo", "Mo", "Mo", "Mo", "Mo", "Mo", "Mo", "Mo", "Mo", "Mo", "Mo", "Mo", "Mo", "Mo", "Mo", "Mo", "Mo", "Mo", "Mo", "Mo", "Mo", "Mo", "Mo", "Mo", "Mo", "Mo", "Mo", "Mo", "Mo", "Mo", "Mo", "Mo", "Mo", "Mo", "Mo", "Mo", "Mo", "Mo", "Mo", "Mo", "Mo", "Mo", "Mo", "Mo", "Mo", "Mo", "Mo", "Mo", "Mo", "Mo", "Mo", "Mo", "Mo", "Mo", "Mo", "Mo", "Mo", "Mo", "Mo", "Mo", "Mo", "Mo", "Mo", "Mo", "Mo", "Mo", "Mo", "Mo", "Mo", "Mo", "Mo", "Mo", "Mo", "Mo", "Mo", "Mo", "Mo", "Mo", "Mo", "Mo", "Mo", "Mo", "Mo", "Mo", "Mo", "Mo", "Mo", "Mo", "Mo", "Mo", "Mo", "Mo", "Mo", "Mo", "Mo", "Mo", "Mo", "Mo", "Mo", "Mo", "Mo", "Mo", "Mo", "Mo", "Mo", "Mo", "Mo", "Mo", "Mo", "Mo", "Mo", "Mo", "Mo", "C"], "cell": [[12.6044, 0.0, 0.0], [0.0, 12.6044, 0.0], [0.0, 0.0, 12.6044]], "positions": [[-0.365268, 0.001288, 0.004481], [1.576195, 1.544191, 1.547385], [-0.021944, 0.001288, 3.163249], [1.576195, 1.574558, 4.719883], [0.004159, 0.001288, 6.306681], [1.576195, 1.574558, 7.89348], [-0.021944, 0.001288, 9.450113], [1.576195, 1.544191, 11.065978], [-0.021944, 3.160056, 0.004481], [1.576195, 4.716689, 1.577752], [0.002737, 3.154955, 3.158149], [1.576195, 4.726035, 4.729228], [0.003163, 3.15262, 6.306681], [1.576195, 4.726035, 7.884134], [0.002737, 3.154955, 9.455214], [1.576195, 4.716689, 11.035611], [0.004159, 6.303488, 0.004481], [1.576195, 7.890287, 1.577752], [0.003163, 6.303488, 3.155813], [1.576195, 7.880941, 4.729228], [0.004428, 6.303488, 6.306681], [1.576195, 7.880941, 7.884134], [0.003163, 6.303488, 9.457549], [1.576195, 7.890287, 11.035611], [-0.021944, 9.44692, 0.004481], [1.576195, 11.062785, 1.547385], [0.002737, 9.45202, 3.158149], [1.576195, 11.032418, 4.719883], [0.003163, 9.454356, 6.306681], [1.576195, 11.032418, 7.89348], [0.002737, 9.45202, 9.455214], [1.576195, 11.062785, 11.065978], [3.517659, 0.001288, 0.004481], [4.771337, 1.610079, 1.613273], [3.174335, 0.001288, 3.163249], [4.726694, 1.578932, 4.738868], [3.148232, 0.001288, 6.306681], [4.726694, 1.578932, 7.874495], [3.174335, 0.001288, 9.450113], [4.771337, 1.610079, 11.00009], [3.174335, 3.160056, 0.004481], [4.726694, 4.735675, 1.582125], [3.149654, 3.154955, 3.158149], [4.725831, 4.729192, 4.732386], [3.149227, 3.15262, 6.306681], [4.725831, 4.729192, 7.880977], [3.149654, 3.154955, 9.455214], [4.726694, 4.735675, 11.031238], [3.148232, 6.303488, 0.004481], [4.726694, 7.871301, 1.582125], [3.149227, 6.303488, 3.155813], [4.725831, 7.877784, 4.732386], [3.147963, 6.303488, 6.306681], [4.725831, 7.877784, 7.880977], [3.149227, 6.303488, 9.457549], [4.726694, 7.871301, 11.031238], [3.174335, 9.44692, 0.004481], [4.771337, 10.996896, 1.613273], [3.149654, 9.45202, 3.158149], [4.726694, 11.028044, 4.738868], [3.149227, 9.454356, 6.306681], [4.726694, 11.028044, 7.874495], [3.149654, 9.45202, 9.455214], [4.771337, 10.996896, 11.00009], [6.378291, 0.001288, 0.004481], [7.878395, 1.587981, 1.591174], [6.315224, 0.001288, 3.167283], [7.878395, 1.581363, 4.738102], [6.301188, 0.001288, 6.306681], [7.878395, 1.581363, 7.87526], [6.315224, 0.001288, 9.44608], [7.878395, 1.587981, 11.022189], [6.315224, 3.164089, 0.004481], [7.878395, 4.734909, 1.584556], [6.30555, 3.164927, 3.16812], [7.878395, 4.729367, 4.73256], [6.300204, 3.154544, 6.306681], [7.878395, 4.729367, 7.880802], [6.30555, 3.164927, 9.445242], [7.878395, 4.734909, 11.028807], [6.301188, 6.303488, 0.004481], [7.878395, 7.872067, 1.584556], [6.300204, 6.303488, 3.157738], [7.878395, 7.877609, 4.73256], [6.2967, 6.303488, 6.306681], [7.878395, 7.877609, 7.880802], [6.300204, 6.303488, 9.455625], [7.878395, 7.872067, 11.028807], [6.315224, 9.442886, 0.004481], [7.878395, 11.018995, 1.591174], [6.30555, 9.442049, 3.16812], [7.878395, 11.025613, 4.738102], [6.300204, 9.452431, 6.306681], [7.878395, 11.025613, 7.87526], [6.30555, 9.442049, 9.445242], [7.878395, 11.018995, 11.022189], [9.378499, 0.001288, 0.004481], [10.985454, 1.610079, 1.613273], [9.441567, 0.001288, 3.167283], [11.030096, 1.578932, 4.738868], [9.455602, 0.001288, 6.306681], [11.030096, 1.578932, 7.874495], [9.441567, 0.001288, 9.44608], [10.985454, 1.610079, 11.00009], [9.441567, 3.164089, 0.004481], [11.030096, 4.735675, 1.582125], [9.451241, 3.164927, 3.16812], [11.03096, 4.729192, 4.732386], [9.456587, 3.154544, 6.306681], [11.03096, 4.729192, 7.880977], [9.451241, 3.164927, 9.445242], [11.030096, 4.735675, 11.031238], [9.455602, 6.303488, 0.004481], [11.030096, 7.871301, 1.582125], [9.456587, 6.303488, 3.157738], [11.03096, 7.877784, 4.732386], [9.46009, 6.303488, 6.306681], [11.03096, 7.877784, 7.880977], [9.456587, 6.303488, 9.455625], [11.030096, 7.871301, 11.031238], [9.441567, 9.442886, 0.004481], [10.985454, 10.996896, 1.613273], [9.451241, 9.442049, 3.16812], [11.030096, 11.028044, 4.738868], [9.456587, 9.452431, 6.306681], [11.030096, 11.028044, 7.874495], [9.451241, 9.442049, 9.445242], [10.985454, 10.996896, 11.00009], [1.576195, 0.001288, 0.004481]]}}, {"cell": "clean Σ3(111) tilt boundary", "k_mesh": [5, 5, 2], "energy_eV": -476871.49597638065, "stress_GPa": [[2.1327, -0.0106, -0.0031], [-0.0106, 2.119, -0.0477], [-0.0031, -0.0477, 0.9486]], "total_site_moment_bohr_magnetons": 0.0, "start_made_by": "relaxation in the learned potential PET-OMat", "start_angstrom": {"symbols": ["Mo", "Mo", "Mo", "Mo", "Mo", "Mo", "Mo", "Mo", "Mo", "Mo", "Mo", "Mo", "Mo", "Mo", "Mo", "Mo", "Mo", "Mo", "Mo", "Mo", "Mo", "Mo", "Mo", "Mo", "Mo", "Mo", "Mo", "Mo", "Mo", "Mo", "Mo", "Mo", "Mo", "Mo", "Mo", "Mo", "Mo", "Mo", "Mo", "Mo", "Mo", "Mo", "Mo", "Mo", "Mo", "Mo", "Mo", "Mo", "Mo", "Mo", "Mo", "Mo", "Mo", "Mo", "Mo", "Mo", "Mo", "Mo", "Mo", "Mo", "Mo", "Mo", "Mo", "Mo", "Mo", "Mo", "Mo", "Mo", "Mo", "Mo", "Mo", "Mo", "Mo", "Mo", "Mo", "Mo", "Mo", "Mo", "Mo", "Mo", "Mo", "Mo", "Mo", "Mo", "Mo", "Mo", "Mo", "Mo", "Mo", "Mo", "Mo", "Mo", "Mo", "Mo", "Mo", "Mo"], "cell": [[8.912657, 0.0, 0.0], [4.456328, 7.718587, 0.0], [-1.931076, 0.771859, 22.430559]], "positions": [[-0.902626, 1.562331, 17.290466], [1.399694, 2.72393, 18.512611], [3.628939, 4.012371, 19.229863], [-0.82497, 1.433999, 20.139424], [1.400977, 2.724007, 21.103054], [3.631038, 4.007791, 21.969558], [1.105023, 0.664023, 0.485486], [3.335085, 1.947806, 1.35199], [5.561031, 3.237814, 2.315621], [1.107122, 0.659443, 3.225182], [3.336367, 1.947883, 3.942433], [5.638687, 3.109482, 5.164578], [1.254547, 2.976905, 16.066221], [5.712955, 8.122096, 15.34456], [3.481143, 1.694458, 14.435229], [1.254851, 2.977047, 13.47698], [5.709964, 8.125701, 12.613772], [3.482292, 1.692371, 11.679407], [1.25377, 2.979443, 10.775637], [1.254262, 0.405406, 9.841272], [3.48121, 1.694767, 8.978065], [1.254918, 2.977355, 8.019815], [1.25127, 0.409011, 7.110484], [3.481514, 1.694908, 6.388823], [1.325538, 5.421625, 17.290466], [3.627858, 6.583223, 18.512611], [5.857103, 7.871664, 19.229863], [1.403195, 5.293293, 20.139424], [3.629141, 6.5833, 21.103054], [5.859202, 7.867084, 21.969558], [3.333187, 4.523316, 0.485486], [5.563249, 5.8071, 1.35199], [7.789195, 7.097108, 2.315621], [3.335286, 4.518736, 3.225182], [5.564531, 5.807177, 3.942433], [7.866851, 6.968776, 5.164578], [3.482712, 6.836199, 16.066221], [3.484791, 4.262803, 15.34456], [5.709307, 5.553752, 14.435229], [3.483015, 6.83634, 13.47698], [3.4818, 4.266408, 12.613772], [5.710456, 5.551664, 11.679407], [3.481934, 6.838736, 10.775637], [3.482426, 4.264699, 9.841272], [5.709375, 5.55406, 8.978065], [3.483082, 6.836649, 8.019815], [3.479435, 4.268304, 7.110484], [5.709678, 5.554202, 6.388823], [3.553702, 1.562331, 17.290466], [5.856023, 2.72393, 18.512611], [8.085267, 4.012371, 19.229863], [3.631359, 1.433999, 20.139424], [5.857305, 2.724007, 21.103054], [8.087367, 4.007791, 21.969558], [5.561351, 0.664023, 0.485486], [7.791413, 1.947806, 1.35199], [10.017359, 3.237814, 2.315621], [5.56345, 0.659443, 3.225182], [7.792695, 1.947883, 3.942433], [10.095016, 3.109482, 5.164578], [5.710876, 2.976905, 16.066221], [10.169283, 8.122096, 15.34456], [7.937472, 1.694458, 14.435229], [5.711179, 2.977047, 13.47698], [10.166292, 8.125701, 12.613772], [7.93862, 1.692371, 11.679407], [5.710098, 2.979443, 10.775637], [5.71059, 0.405406, 9.841272], [7.937539, 1.694767, 8.978065], [5.711246, 2.977355, 8.019815], [5.707599, 0.409011, 7.110484], [7.937842, 1.694908, 6.388823], [5.781867, 5.421625, 17.290466], [8.084187, 6.583223, 18.512611], [10.313432, 7.871664, 19.229863], [5.859523, 5.293293, 20.139424], [8.085469, 6.5833, 21.103054], [10.315531, 7.867084, 21.969558], [7.789516, 4.523316, 0.485486], [10.019577, 5.8071, 1.35199], [12.245523, 7.097108, 2.315621], [7.791615, 4.518736, 3.225182], [10.020859, 5.807177, 3.942433], [12.32318, 6.968776, 5.164578], [7.93904, 6.836199, 16.066221], [7.941119, 4.262803, 15.34456], [10.165636, 5.553752, 14.435229], [7.939343, 6.83634, 13.47698], [7.938128, 4.266408, 12.613772], [10.166784, 5.551664, 11.679407], [7.938262, 6.838736, 10.775637], [7.938754, 4.264699, 9.841272], [10.165703, 5.55406, 8.978065], [7.93941, 6.836649, 8.019815], [7.935763, 4.268304, 7.110484], [10.166006, 5.554202, 6.388823]]}, "relaxed_by_dft_angstrom": {"symbols": ["Mo", "Mo", "Mo", "Mo", "Mo", "Mo", "Mo", "Mo", "Mo", "Mo", "Mo", "Mo", "Mo", "Mo", "Mo", "Mo", "Mo", "Mo", "Mo", "Mo", "Mo", "Mo", "Mo", "Mo", "Mo", "Mo", "Mo", "Mo", "Mo", "Mo", "Mo", "Mo", "Mo", "Mo", "Mo", "Mo", "Mo", "Mo", "Mo", "Mo", "Mo", "Mo", "Mo", "Mo", "Mo", "Mo", "Mo", "Mo", "Mo", "Mo", "Mo", "Mo", "Mo", "Mo", "Mo", "Mo", "Mo", "Mo", "Mo", "Mo", "Mo", "Mo", "Mo", "Mo", "Mo", "Mo", "Mo", "Mo", "Mo", "Mo", "Mo", "Mo", "Mo", "Mo", "Mo", "Mo", "Mo", "Mo", "Mo", "Mo", "Mo", "Mo", "Mo", "Mo", "Mo", "Mo", "Mo", "Mo", "Mo", "Mo", "Mo", "Mo", "Mo", "Mo", "Mo", "Mo"], "cell": [[8.912657, 0.0, 0.0], [4.456328, 7.718587, 0.0], [-1.931076, 0.771859, 22.430559]], "positions": [[-0.900266, 1.562659, 17.299248], [1.403379, 2.722577, 18.505559], [3.626514, 4.017454, 19.21225], [-0.82319, 1.432791, 20.157596], [1.39836, 2.728034, 21.085466], [3.630454, 4.008203, 21.99138], [1.105607, 0.66361, 0.463664], [3.337702, 1.943779, 1.369579], [5.559251, 3.239023, 2.297448], [1.109548, 0.654359, 3.242795], [3.332682, 1.949237, 3.949485], [5.636327, 3.109155, 5.155797], [1.253321, 2.978602, 16.075356], [5.714002, 8.118224, 15.353528], [3.479322, 1.69687, 14.428457], [1.25583, 2.973703, 13.498294], [5.709014, 8.126909, 12.601157], [3.481327, 1.693572, 11.690782], [1.254734, 2.978241, 10.764262], [1.255211, 0.404198, 9.853887], [3.480231, 1.69811, 8.95675], [1.256739, 2.974943, 8.026587], [1.250223, 0.412883, 7.101516], [3.48274, 1.693211, 6.379689], [1.327898, 5.421952, 17.299248], [3.631543, 6.58187, 18.505559], [5.854678, 7.876748, 19.21225], [1.404974, 5.292084, 20.157596], [3.626524, 6.587328, 21.085466], [5.858618, 7.867497, 21.99138], [3.333771, 4.522904, 0.463664], [5.565866, 5.803073, 1.369579], [7.787415, 7.098316, 2.297448], [3.337712, 4.513653, 3.242795], [5.560846, 5.80853, 3.949485], [7.864491, 6.968448, 5.155797], [3.481485, 6.837896, 16.075356], [3.485838, 4.258931, 15.353528], [5.707486, 5.556164, 14.428457], [3.483994, 6.832996, 13.498294], [3.48085, 4.267615, 12.601157], [5.709491, 5.552866, 11.690782], [3.482898, 6.837535, 10.764262], [3.483375, 4.263492, 9.853887], [5.708395, 5.557404, 8.95675], [3.484903, 6.834237, 8.026587], [3.478387, 4.272176, 7.101516], [5.710904, 5.552505, 6.379689], [3.556062, 1.562659, 17.299248], [5.859707, 2.722577, 18.505559], [8.082842, 4.017454, 19.21225], [3.633139, 1.432791, 20.157596], [5.854688, 2.728034, 21.085466], [8.086783, 4.008203, 21.99138], [5.561936, 0.66361, 0.463664], [7.79403, 1.943779, 1.369579], [10.01558, 3.239023, 2.297448], [5.565876, 0.654359, 3.242795], [7.789011, 1.949237, 3.949485], [10.092656, 3.109155, 5.155797], [5.70965, 2.978602, 16.075356], [10.17033, 8.118224, 15.353528], [7.935651, 1.69687, 14.428457], [5.712159, 2.973703, 13.498294], [10.165342, 8.126909, 12.601157], [7.937656, 1.693572, 11.690782], [5.711063, 2.978241, 10.764262], [5.71154, 0.404198, 9.853887], [7.936559, 1.69811, 8.95675], [5.713068, 2.974943, 8.026587], [5.706552, 0.412883, 7.101516], [7.939069, 1.693211, 6.379689], [5.784226, 5.421952, 17.299248], [8.087871, 6.58187, 18.505559], [10.311006, 7.876748, 19.21225], [5.861303, 5.292084, 20.157596], [8.082852, 6.587328, 21.085466], [10.314947, 7.867497, 21.99138], [7.7901, 4.522904, 0.463664], [10.022194, 5.803073, 1.369579], [12.243744, 7.098316, 2.297448], [7.79404, 4.513653, 3.242795], [10.017175, 5.80853, 3.949485], [12.32082, 6.968448, 5.155797], [7.937814, 6.837896, 16.075356], [7.942166, 4.258931, 15.353528], [10.163815, 5.556164, 14.428457], [7.940323, 6.832996, 13.498294], [7.937178, 4.267615, 12.601157], [10.16582, 5.552866, 11.690782], [7.939227, 6.837535, 10.764262], [7.939704, 4.263492, 9.853887], [10.164723, 5.557404, 8.95675], [7.941232, 6.834237, 8.026587], [7.934716, 4.272176, 7.101516], [10.167233, 5.552505, 6.379689]]}}, {"cell": "Σ3(111) tilt boundary with one C", "site": "interstitial, 6 neighbours at 2.12–2.16 Å and the next at 3.41", "energy_from_the_grain_eV": -2.398, "k_mesh": [5, 5, 2], "energy_eV": -477124.01559071866, "stress_GPa": [[1.5773, 0.0084, 0.3116], [0.0084, 1.1662, -0.5037], [0.3116, -0.5037, 0.2149]], "total_site_moment_bohr_magnetons": 0.0, "start_made_by": "relaxation in the learned potential PET-OMat", "start_angstrom": {"symbols": ["Mo", "Mo", "Mo", "Mo", "Mo", "Mo", "Mo", "Mo", "Mo", "Mo", "Mo", "Mo", "Mo", "Mo", "Mo", "Mo", "Mo", "Mo", "Mo", "Mo", "Mo", "Mo", "Mo", "Mo", "Mo", "Mo", "Mo", "Mo", "Mo", "Mo", "Mo", "Mo", "Mo", "Mo", "Mo", "Mo", "Mo", "Mo", "Mo", "Mo", "Mo", "Mo", "Mo", "Mo", "Mo", "Mo", "Mo", "Mo", "Mo", "Mo", "Mo", "Mo", "Mo", "Mo", "Mo", "Mo", "Mo", "Mo", "Mo", "Mo", "Mo", "Mo", "Mo", "Mo", "Mo", "Mo", "Mo", "Mo", "Mo", "Mo", "Mo", "Mo", "Mo", "Mo", "Mo", "Mo", "Mo", "Mo", "Mo", "Mo", "Mo", "Mo", "Mo", "Mo", "Mo", "Mo", "Mo", "Mo", "Mo", "Mo", "Mo", "Mo", "Mo", "Mo", "Mo", "Mo", "C"], "cell": [[8.912657, 0.0, 0.0], [4.456328, 7.718587, 0.0], [-1.931076, 0.771859, 22.430559]], "positions": [[-0.992194, 1.473532, 17.301036], [1.363023, 2.770216, 18.518519], [3.564292, 4.100481, 19.239116], [-0.871973, 1.511165, 20.177525], [1.357053, 2.79478, 21.10297], [3.587647, 4.079859, 22.013509], [1.069024, 0.731067, 0.482536], [3.301444, 2.010277, 1.385202], [5.525773, 3.302325, 2.315235], [1.078823, 0.711614, 3.259863], [3.302956, 2.006603, 3.964069], [5.630758, 3.118328, 5.162643], [1.289158, 2.898693, 16.076815], [5.751065, 8.054293, 15.353873], [3.517055, 1.630321, 14.422246], [1.289384, 2.911625, 13.491582], [5.742766, 8.073793, 12.593434], [3.510338, 1.637266, 11.683812], [1.283169, 2.926794, 10.758153], [1.281631, 0.354553, 9.849487], [3.504285, 1.652051, 8.955534], [1.279462, 2.93184, 8.025151], [1.269484, 0.376042, 7.096615], [3.501767, 1.65754, 6.379946], [1.327481, 5.372695, 17.300105], [3.589192, 6.63062, 18.521199], [5.810455, 7.945371, 19.227081], [1.360602, 5.353816, 20.179981], [3.569349, 6.666723, 21.097999], [5.817658, 7.945916, 22.010707], [3.295741, 4.589938, 0.482298], [5.533271, 5.866704, 1.385467], [7.753219, 7.160154, 2.313785], [3.306589, 4.572229, 3.260644], [5.5297, 5.867087, 3.964124], [7.859417, 6.978511, 5.162758], [3.538179, 6.727177, 16.063002], [3.516683, 4.191523, 15.341785], [5.744994, 5.507952, 14.399943], [3.505917, 6.776252, 13.492852], [3.51293, 4.205793, 12.591568], [5.740027, 5.49981, 11.685145], [3.514925, 6.783035, 10.757298], [3.51027, 4.214668, 9.848766], [5.732565, 5.512541, 8.952347], [3.506466, 6.791668, 8.024969], [3.497124, 4.234556, 7.096814], [5.730501, 5.516576, 6.380207], [3.645527, 1.472499, 17.31261], [5.811727, 2.942191, 18.584299], [8.056724, 4.095008, 19.235399], [3.591008, 1.509614, 20.184715], [5.813263, 2.796584, 21.124753], [8.049168, 4.078865, 22.012588], [5.52224, 0.730801, 0.483241], [7.758035, 2.01251, 1.390026], [9.980786, 3.302507, 2.314977], [5.53442, 0.711808, 3.260148], [7.759721, 2.004717, 3.964491], [10.088238, 3.118263, 5.16262], [5.753422, 3.011729, 16.037809], [10.212574, 8.042954, 15.392519], [7.973777, 1.629748, 14.41554], [5.745666, 2.905389, 13.479296], [10.197284, 8.065236, 12.573116], [7.969498, 1.636979, 11.683032], [5.73954, 2.929154, 10.754965], [5.737976, 0.355319, 9.851816], [7.961069, 1.651983, 8.955335], [5.735452, 2.930691, 8.02578], [5.725222, 0.375798, 7.093142], [7.958443, 1.65755, 6.380926], [5.781306, 5.460097, 17.303318], [8.037876, 6.622901, 18.522032], [10.258889, 7.967232, 19.165288], [5.816805, 5.399475, 20.201608], [8.057178, 6.664802, 21.098506], [10.275156, 7.934842, 22.025716], [7.752096, 4.595412, 0.481162], [9.982472, 5.866535, 1.385457], [12.2095, 7.161068, 2.309782], [7.763018, 4.57184, 3.266177], [9.989448, 5.867336, 3.964061], [12.316266, 6.977993, 5.164807], [7.962445, 6.733875, 16.065713], [7.984285, 4.197177, 15.339353], [10.200809, 5.475447, 14.413461], [7.985598, 6.777977, 13.493486], [7.970879, 4.206934, 12.59038], [10.196126, 5.49686, 11.681937], [7.964139, 6.783249, 10.756987], [7.965542, 4.214818, 9.84851], [10.189078, 5.512865, 8.954482], [7.964876, 6.791935, 8.025121], [7.953894, 4.234675, 7.096475], [10.186175, 5.516137, 6.379705], [5.780926, 1.256523, 17.289439]]}, "relaxed_by_dft_angstrom": {"symbols": ["Mo", "Mo", "Mo", "Mo", "Mo", "Mo", "Mo", "Mo", "Mo", "Mo", "Mo", "Mo", "Mo", "Mo", "Mo", "Mo", "Mo", "Mo", "Mo", "Mo", "Mo", "Mo", "Mo", "Mo", "Mo", "Mo", "Mo", "Mo", "Mo", "Mo", "Mo", "Mo", "Mo", "Mo", "Mo", "Mo", "Mo", "Mo", "Mo", "Mo", "Mo", "Mo", "Mo", "Mo", "Mo", "Mo", "Mo", "Mo", "Mo", "Mo", "Mo", "Mo", "Mo", "Mo", "Mo", "Mo", "Mo", "Mo", "Mo", "Mo", "Mo", "Mo", "Mo", "Mo", "Mo", "Mo", "Mo", "Mo", "Mo", "Mo", "Mo", "Mo", "Mo", "Mo", "Mo", "Mo", "Mo", "Mo", "Mo", "Mo", "Mo", "Mo", "Mo", "Mo", "Mo", "Mo", "Mo", "Mo", "Mo", "Mo", "Mo", "Mo", "Mo", "Mo", "Mo", "Mo", "C"], "cell": [[8.912657, 0.0, 0.0], [4.456328, 7.718587, 0.0], [-1.931076, 0.771859, 22.430559]], "positions": [[-0.995875, 1.481593, 17.298008], [1.352063, 2.778877, 18.516485], [3.559252, 4.099504, 19.245844], [-0.87605, 1.525328, 20.174437], [1.353561, 2.80423, 21.109847], [3.584747, 4.090329, 22.013423], [1.062094, 0.744391, 0.490006], [3.296418, 2.021266, 1.386733], [5.520173, 3.315904, 2.32098], [1.071643, 0.722683, 3.268527], [3.298421, 2.022085, 3.965791], [5.62929, 3.120091, 5.164415], [1.294743, 2.873344, 16.065893], [5.753907, 8.043982, 15.333076], [3.524249, 1.6217, 14.421103], [1.294742, 2.903191, 13.483783], [5.749417, 8.062195, 12.592045], [3.517104, 1.625884, 11.676676], [1.288972, 2.917378, 10.756084], [1.288219, 0.344731, 9.842981], [3.510861, 1.643965, 8.951189], [1.28617, 2.921887, 8.021603], [1.273203, 0.366238, 7.089772], [3.504797, 1.64605, 6.376539], [1.32418, 5.386123, 17.305145], [3.582423, 6.632919, 18.522737], [5.805777, 7.952811, 19.248734], [1.353302, 5.363936, 20.183521], [3.562571, 6.669969, 21.109028], [5.810719, 7.9591, 22.009948], [3.288346, 4.602904, 0.48633], [5.525274, 5.87869, 1.388437], [7.746774, 7.175918, 2.323243], [3.298558, 4.583267, 3.267833], [5.522479, 5.879059, 3.968681], [7.857725, 6.978559, 5.162932], [3.542912, 6.710807, 16.061233], [3.517044, 4.180144, 15.341994], [5.750545, 5.499723, 14.398469], [3.506029, 6.765838, 13.485334], [3.521795, 4.194668, 12.590215], [5.746883, 5.493946, 11.679844], [3.518761, 6.775183, 10.7578], [3.51851, 4.204273, 9.843716], [5.737443, 5.504507, 8.952326], [3.510855, 6.781134, 8.02004], [3.501963, 4.226488, 7.088353], [5.736636, 5.507357, 6.380218], [3.644513, 1.481184, 17.312131], [5.800383, 2.965286, 18.590913], [8.052372, 4.094809, 19.241795], [3.580459, 1.524516, 20.180602], [5.810768, 2.804742, 21.137551], [8.039595, 4.089183, 22.012844], [5.514598, 0.743802, 0.489616], [7.753007, 2.022453, 1.39423], [9.97288, 3.315649, 2.323086], [5.526973, 0.721945, 3.265449], [7.750834, 2.017198, 3.967985], [10.088143, 3.116629, 5.167891], [5.759333, 3.015268, 16.032034], [10.213913, 8.049757, 15.387605], [7.979588, 1.620842, 14.414284], [5.749753, 2.899947, 13.466794], [10.203813, 8.056995, 12.582522], [7.976758, 1.625548, 11.67689], [5.745588, 2.919744, 10.752359], [5.744998, 0.344594, 9.847748], [7.964894, 1.643131, 8.951675], [5.741043, 2.91953, 8.017387], [5.729466, 0.365436, 7.078305], [7.967722, 1.648778, 6.378771], [5.780367, 5.450201, 17.305017], [8.026749, 6.628953, 18.523823], [10.257888, 7.983965, 19.179611], [5.810163, 5.414186, 20.204593], [8.057642, 6.66852, 21.107994], [10.268723, 7.94922, 22.01364], [7.745669, 4.614614, 0.48919], [9.979595, 5.878433, 1.387457], [12.203051, 7.174779, 2.3164], [7.756189, 4.583899, 3.273489], [9.984538, 5.881439, 3.969113], [12.316226, 6.978261, 5.164544], [7.968062, 6.713977, 16.062658], [7.990688, 4.183645, 15.336585], [10.207339, 5.463185, 14.410515], [7.994796, 6.767816, 13.484508], [7.974365, 4.195596, 12.589843], [10.203171, 5.482907, 11.678472], [7.971943, 6.775274, 10.757682], [7.970543, 4.204278, 9.843419], [10.194247, 5.505712, 8.952276], [7.972246, 6.781609, 8.019665], [7.957446, 4.225505, 7.090555], [10.191458, 5.502496, 6.378923], [5.780882, 1.262686, 17.294037]]}}, {"cell": "clean Σ5(310) tilt boundary", "k_mesh": [4, 3, 2], "energy_eV": -536478.7036538422, "stress_GPa": [[3.341, 0.0, -0.0], [0.0, 1.9473, -0.0], [-0.0, -0.0, 0.4191]], "total_site_moment_bohr_magnetons": 0.0, "start_made_by": "relaxation in the learned potential PET-OMat", "start_angstrom": {"symbols": ["Mo", "Mo", "Mo", "Mo", "Mo", "Mo", "Mo", "Mo", "Mo", "Mo", "Mo", "Mo", "Mo", "Mo", "Mo", "Mo", "Mo", "Mo", "Mo", "Mo", "Mo", "Mo", "Mo", "Mo", "Mo", "Mo", "Mo", "Mo", "Mo", "Mo", "Mo", "Mo", "Mo", "Mo", "Mo", "Mo", "Mo", "Mo", "Mo", "Mo", "Mo", "Mo", "Mo", "Mo", "Mo", "Mo", "Mo", "Mo", "Mo", "Mo", "Mo", "Mo", "Mo", "Mo", "Mo", "Mo", "Mo", "Mo", "Mo", "Mo", "Mo", "Mo", "Mo", "Mo", "Mo", "Mo", "Mo", "Mo", "Mo", "Mo", "Mo", "Mo", "Mo", "Mo", "Mo", "Mo", "Mo", "Mo", "Mo", "Mo", "Mo", "Mo", "Mo", "Mo", "Mo", "Mo", "Mo", "Mo", "Mo", "Mo", "Mo", "Mo", "Mo", "Mo", "Mo", "Mo", "Mo", "Mo", "Mo", "Mo", "Mo", "Mo", "Mo", "Mo", "Mo", "Mo", "Mo", "Mo"], "cell": [[9.4533, 0.0, 0.0], [0.0, 9.964653, 0.0], [0.0, 0.0, 18.447028]], "positions": [[1.595761, 3.231498, 14.533209], [3.253524, 1.236072, 15.439747], [3.229547, 4.246029, 16.446156], [1.664673, 2.236497, 17.459469], [0.089123, 0.262707, 18.42249], [3.229547, 3.235501, 0.988775], [1.677974, 1.263132, 1.995184], [1.595761, 4.250032, 2.901722], [3.5426, 2.213315, 4.105708], [1.96705, 0.285889, 13.329222], [2.338338, 3.231498, 12.125236], [0.680576, 1.236072, 11.218698], [3.855652, 4.246029, 10.212289], [2.269427, 2.236497, 9.198976], [0.693877, 0.262707, 8.235955], [3.855652, 3.235501, 7.222642], [2.256126, 1.263132, 6.216233], [2.338338, 4.250032, 5.309695], [3.171311, 8.213825, 14.533209], [4.829074, 6.218399, 15.439747], [4.805097, 9.228356, 16.446156], [3.240223, 7.218823, 17.459469], [1.664673, 5.245033, 18.42249], [4.805097, 8.217828, 0.988775], [3.253524, 6.245458, 1.995184], [3.171311, 9.232358, 2.901722], [5.11815, 7.195641, 4.105708], [3.5426, 5.268216, 13.329222], [3.913888, 8.213825, 12.125236], [2.256126, 6.218399, 11.218698], [5.431202, 9.228356, 10.212289], [3.844977, 7.218823, 9.198976], [2.269427, 5.245033, 8.235955], [5.431202, 8.217828, 7.222642], [3.831676, 6.245458, 6.216233], [3.913888, 9.232358, 5.309695], [4.746861, 3.231498, 14.533209], [6.404624, 1.236072, 15.439747], [6.380647, 4.246029, 16.446156], [4.815773, 2.236497, 17.459469], [3.240223, 0.262707, 18.42249], [6.380647, 3.235501, 0.988775], [4.829074, 1.263132, 1.995184], [4.746861, 4.250032, 2.901722], [6.6937, 2.213315, 4.105708], [5.11815, 0.285889, 13.329222], [5.489438, 3.231498, 12.125236], [3.831676, 1.236072, 11.218698], [7.006752, 4.246029, 10.212289], [5.420527, 2.236497, 9.198976], [3.844977, 0.262707, 8.235955], [7.006752, 3.235501, 7.222642], [5.407226, 1.263132, 6.216233], [5.489438, 4.250032, 5.309695], [6.322411, 8.213825, 14.533209], [7.980174, 6.218399, 15.439747], [7.956197, 9.228356, 16.446156], [6.391323, 7.218823, 17.459469], [4.815773, 5.245033, 18.42249], [7.956197, 8.217828, 0.988775], [6.404624, 6.245458, 1.995184], [6.322411, 9.232358, 2.901722], [8.26925, 7.195641, 4.105708], [6.6937, 5.268216, 13.329222], [7.064988, 8.213825, 12.125236], [5.407226, 6.218399, 11.218698], [8.582302, 9.228356, 10.212289], [6.996077, 7.218823, 9.198976], [5.420527, 5.245033, 8.235955], [8.582302, 8.217828, 7.222642], [6.982776, 6.245458, 6.216233], [7.064988, 9.232358, 5.309695], [7.897961, 3.231498, 14.533209], [0.102424, 1.236072, 15.439747], [0.078447, 4.246029, 16.446156], [7.966873, 2.236497, 17.459469], [6.391323, 0.262707, 18.42249], [0.078447, 3.235501, 0.988775], [7.980174, 1.263132, 1.995184], [7.897961, 4.250032, 2.901722], [0.3915, 2.213315, 4.105708], [8.26925, 0.285889, 13.329222], [8.640538, 3.231498, 12.125236], [6.982776, 1.236072, 11.218698], [0.704552, 4.246029, 10.212289], [8.571627, 2.236497, 9.198976], [6.996077, 0.262707, 8.235955], [0.704552, 3.235501, 7.222642], [8.558326, 1.263132, 6.216233], [8.640538, 4.250032, 5.309695], [0.020211, 8.213825, 14.533209], [1.677974, 6.218399, 15.439747], [1.653997, 9.228356, 16.446156], [0.089123, 7.218823, 17.459469], [7.966873, 5.245033, 18.42249], [1.653997, 8.217828, 0.988775], [0.102424, 6.245458, 1.995184], [0.020211, 9.232358, 2.901722], [1.96705, 7.195641, 4.105708], [0.3915, 5.268216, 13.329222], [0.762788, 8.213825, 12.125236], [8.558326, 6.218399, 11.218698], [2.280102, 9.228356, 10.212289], [0.693877, 7.218823, 9.198976], [8.571627, 5.245033, 8.235955], [2.280102, 8.217828, 7.222642], [0.680576, 6.245458, 6.216233], [0.762788, 9.232358, 5.309695]]}, "relaxed_by_dft_angstrom": {"symbols": ["Mo", "Mo", "Mo", "Mo", "Mo", "Mo", "Mo", "Mo", "Mo", "Mo", "Mo", "Mo", "Mo", "Mo", "Mo", "Mo", "Mo", "Mo", "Mo", "Mo", "Mo", "Mo", "Mo", "Mo", "Mo", "Mo", "Mo", "Mo", "Mo", "Mo", "Mo", "Mo", "Mo", "Mo", "Mo", "Mo", "Mo", "Mo", "Mo", "Mo", "Mo", "Mo", "Mo", "Mo", "Mo", "Mo", "Mo", "Mo", "Mo", "Mo", "Mo", "Mo", "Mo", "Mo", "Mo", "Mo", "Mo", "Mo", "Mo", "Mo", "Mo", "Mo", "Mo", "Mo", "Mo", "Mo", "Mo", "Mo", "Mo", "Mo", "Mo", "Mo", "Mo", "Mo", "Mo", "Mo", "Mo", "Mo", "Mo", "Mo", "Mo", "Mo", "Mo", "Mo", "Mo", "Mo", "Mo", "Mo", "Mo", "Mo", "Mo", "Mo", "Mo", "Mo", "Mo", "Mo", "Mo", "Mo", "Mo", "Mo", "Mo", "Mo", "Mo", "Mo", "Mo", "Mo", "Mo", "Mo"], "cell": [[9.4533, 0.0, 0.0], [0.0, 9.964653, 0.0], [0.0, 0.0, 18.447028]], "positions": [[1.545399, 3.231397, 14.525687], [3.215386, 1.236383, 15.444027], [3.210681, 4.246553, 16.451432], [1.638104, 2.239576, 17.453276], [0.062554, 0.259628, 18.428683], [3.210681, 3.234977, 0.983498], [1.639836, 1.262821, 1.990903], [1.545399, 4.250133, 2.909244], [3.5426, 2.216938, 4.105708], [1.96705, 0.282266, 13.329222], [2.388701, 3.231397, 12.132758], [0.718713, 1.236383, 11.214417], [3.874518, 4.246553, 10.207012], [2.295996, 2.239576, 9.205169], [0.720446, 0.259628, 8.229762], [3.874518, 3.234977, 7.227918], [2.294263, 1.262821, 6.220513], [2.388701, 4.250133, 5.302173], [3.120949, 8.213724, 14.525687], [4.790936, 6.218709, 15.444027], [4.786231, 9.22888, 16.451432], [3.213654, 7.221902, 17.453276], [1.638104, 5.241955, 18.428683], [4.786231, 8.217304, 0.983498], [3.215386, 6.245147, 1.990903], [3.120949, 9.23246, 2.909244], [5.11815, 7.199264, 4.105708], [3.5426, 5.264593, 13.329222], [3.964251, 8.213724, 12.132758], [2.294263, 6.218709, 11.214417], [5.450068, 9.22888, 10.207012], [3.871546, 7.221902, 9.205169], [2.295996, 5.241955, 8.229762], [5.450068, 8.217304, 7.227918], [3.869813, 6.245147, 6.220513], [3.964251, 9.23246, 5.302173], [4.696499, 3.231397, 14.525687], [6.366486, 1.236383, 15.444027], [6.361781, 4.246553, 16.451432], [4.789204, 2.239576, 17.453276], [3.213654, 0.259628, 18.428683], [6.361781, 3.234977, 0.983498], [4.790936, 1.262821, 1.990903], [4.696499, 4.250133, 2.909244], [6.6937, 2.216938, 4.105708], [5.11815, 0.282266, 13.329222], [5.539801, 3.231397, 12.132758], [3.869813, 1.236383, 11.214417], [7.025618, 4.246553, 10.207012], [5.447096, 2.239576, 9.205169], [3.871546, 0.259628, 8.229762], [7.025618, 3.234977, 7.227918], [5.445363, 1.262821, 6.220513], [5.539801, 4.250133, 5.302173], [6.272049, 8.213724, 14.525687], [7.942036, 6.218709, 15.444027], [7.937331, 9.22888, 16.451432], [6.364754, 7.221902, 17.453276], [4.789204, 5.241955, 18.428683], [7.937331, 8.217304, 0.983498], [6.366486, 6.245147, 1.990903], [6.272049, 9.23246, 2.909244], [8.26925, 7.199264, 4.105708], [6.6937, 5.264593, 13.329222], [7.115351, 8.213724, 12.132758], [5.445363, 6.218709, 11.214417], [8.601168, 9.22888, 10.207012], [7.022646, 7.221902, 9.205169], [5.447096, 5.241955, 8.229762], [8.601168, 8.217304, 7.227918], [7.020913, 6.245147, 6.220513], [7.115351, 9.23246, 5.302173], [7.847599, 3.231397, 14.525687], [0.064286, 1.236383, 15.444027], [0.059581, 4.246553, 16.451432], [7.940304, 2.239576, 17.453276], [6.364754, 0.259628, 18.428683], [0.059581, 3.234977, 0.983498], [7.942036, 1.262821, 1.990903], [7.847599, 4.250133, 2.909244], [0.3915, 2.216938, 4.105708], [8.26925, 0.282266, 13.329222], [8.690901, 3.231397, 12.132758], [7.020913, 1.236383, 11.214417], [0.723418, 4.246553, 10.207012], [8.598196, 2.239576, 9.205169], [7.022646, 0.259628, 8.229762], [0.723418, 3.234977, 7.227918], [8.596463, 1.262821, 6.220513], [8.690901, 4.250133, 5.302173], [-0.030151, 8.213724, 14.525687], [1.639836, 6.218709, 15.444027], [1.635131, 9.22888, 16.451432], [0.062554, 7.221902, 17.453276], [7.940304, 5.241955, 18.428683], [1.635131, 8.217304, 0.983498], [0.064286, 6.245147, 1.990903], [-0.030151, 9.23246, 2.909244], [1.96705, 7.199264, 4.105708], [0.3915, 5.264593, 13.329222], [0.813151, 8.213724, 12.132758], [8.596463, 6.218709, 11.214417], [2.298968, 9.22888, 10.207012], [0.720446, 7.221902, 9.205169], [8.598196, 5.241955, 8.229762], [2.298968, 8.217304, 7.227918], [0.718713, 6.245147, 6.220513], [0.813151, 9.23246, 5.302173]]}}, {"cell": "Σ5(310) tilt boundary with one C", "site": "interstitial, 8 neighbours at 2.20–2.58 Å and the next at 3.47", "energy_from_the_grain_eV": -2.315, "k_mesh": [4, 3, 2], "energy_eV": -536731.1407948381, "stress_GPa": [[3.179, -0.0, 0.4993], [-0.0, 1.8474, -0.0], [0.4993, -0.0, -0.318]], "total_site_moment_bohr_magnetons": 0.0, "start_made_by": "relaxation in the learned potential PET-OMat", "start_angstrom": {"symbols": ["Mo", "Mo", "Mo", "Mo", "Mo", "Mo", "Mo", "Mo", "Mo", "Mo", "Mo", "Mo", "Mo", "Mo", "Mo", "Mo", "Mo", "Mo", "Mo", "Mo", "Mo", "Mo", "Mo", "Mo", "Mo", "Mo", "Mo", "Mo", "Mo", "Mo", "Mo", "Mo", "Mo", "Mo", "Mo", "Mo", "Mo", "Mo", "Mo", "Mo", "Mo", "Mo", "Mo", "Mo", "Mo", "Mo", "Mo", "Mo", "Mo", "Mo", "Mo", "Mo", "Mo", "Mo", "Mo", "Mo", "Mo", "Mo", "Mo", "Mo", "Mo", "Mo", "Mo", "Mo", "Mo", "Mo", "Mo", "Mo", "Mo", "Mo", "Mo", "Mo", "Mo", "Mo", "Mo", "Mo", "Mo", "Mo", "Mo", "Mo", "Mo", "Mo", "Mo", "Mo", "Mo", "Mo", "Mo", "Mo", "Mo", "Mo", "Mo", "Mo", "Mo", "Mo", "Mo", "Mo", "Mo", "Mo", "Mo", "Mo", "Mo", "Mo", "Mo", "Mo", "Mo", "Mo", "Mo", "Mo", "C"], "cell": [[9.4533, 0.0, 0.0], [0.0, 9.964653, 0.0], [0.0, 0.0, 18.447028]], "positions": [[1.56343, 3.237067, 14.533742], [3.235927, 1.241755, 15.445493], [3.233932, 4.252386, 16.455355], [1.671359, 2.244062, 17.459101], [0.10851, 0.265505, 18.423497], [3.238917, 3.244935, 0.984765], [1.696625, 1.262264, 2.007564], [1.574236, 4.254484, 2.916038], [3.549819, 2.149474, 4.140126], [1.96791, 0.286014, 13.335692], [2.37308, 3.238618, 12.1399], [0.699743, 1.243121, 11.226561], [3.853536, 4.251506, 10.217508], [2.264547, 2.246749, 9.22098], [0.677208, 0.265505, 8.245873], [3.838696, 3.246777, 7.244044], [2.233588, 1.276543, 6.255901], [2.357625, 4.264841, 5.314082], [3.137958, 8.218987, 14.532924], [4.809839, 6.223231, 15.445556], [4.811998, 9.234949, 16.450069], [3.238626, 7.22481, 17.455901], [1.667956, 5.250397, 18.434644], [4.827325, 8.213018, 0.961297], [3.243062, 6.253431, 2.005218], [3.249942, 9.259927, 2.9257], [5.119509, 7.115397, 4.111171], [3.543057, 5.270755, 13.335771], [3.949963, 8.217973, 12.141115], [2.276588, 6.223801, 11.224503], [5.427019, 9.234949, 10.219301], [3.842888, 7.223017, 9.222907], [2.266404, 5.246273, 8.240302], [5.411692, 8.213018, 7.261044], [3.844624, 6.247553, 6.239402], [3.907949, 9.209758, 5.351302], [4.711843, 3.238373, 14.528926], [6.387906, 1.242807, 15.439605], [6.38548, 4.251506, 16.451861], [4.820894, 2.246938, 17.447306], [3.251265, 0.264548, 18.431364], [6.40032, 3.246777, 0.978297], [4.853748, 1.285319, 1.940668], [4.718046, 4.246959, 2.912148], [6.689198, 2.149474, 4.082216], [5.119509, 0.285688, 13.334685], [5.527176, 3.238373, 12.140445], [3.851112, 1.242807, 11.229764], [7.005085, 4.252386, 10.214015], [5.418125, 2.246938, 9.222065], [3.827831, 0.261124, 8.256461], [7.0001, 3.244935, 7.237576], [5.38527, 1.285319, 6.281674], [5.520973, 4.246959, 5.310195], [6.289055, 8.217973, 14.528255], [7.96243, 6.223801, 15.444866], [7.966062, 9.235565, 16.446355], [6.396131, 7.223017, 17.446464], [4.817709, 5.243294, 18.430365], [7.993209, 8.214391, 0.963066], [6.394394, 6.247553, 1.98294], [6.331069, 9.209758, 2.871041], [8.262083, 7.230636, 4.110437], [6.695961, 5.270755, 13.3336], [7.10106, 8.218987, 12.136447], [5.429178, 6.223231, 11.223813], [8.577649, 9.232859, 10.213408], [7.000392, 7.22481, 9.213469], [5.42131, 5.243294, 8.239005], [8.558152, 8.224422, 7.227689], [6.995955, 6.253431, 6.217123], [6.989076, 9.259927, 5.296642], [7.865939, 3.238618, 14.529471], [0.085975, 1.243121, 15.442809], [0.084639, 4.253439, 16.455682], [7.974472, 2.246749, 17.44839], [6.411187, 0.261124, 18.41291], [0.097087, 3.245352, 0.986076], [8.00543, 1.276543, 1.96644], [7.881394, 4.264841, 2.908261], [0.392859, 2.222621, 4.111171], [8.271108, 0.286014, 13.333678], [8.675589, 3.237067, 12.135628], [7.00309, 1.241755, 11.223877], [0.701078, 4.253439, 10.213688], [8.56766, 2.244062, 9.210269], [6.987754, 0.264548, 8.238006], [0.68863, 3.245352, 7.236266], [8.542393, 1.262264, 6.214777], [8.664782, 4.254484, 5.306305], [-0.010557, 8.218563, 14.533545], [1.660038, 6.22293, 15.445782], [1.661368, 9.232859, 16.455962], [0.093467, 7.224222, 17.458077], [7.972615, 5.246273, 18.429069], [1.680865, 8.224422, 0.994653], [0.090515, 6.251742, 2.004176], [0.021827, 9.239928, 2.899808], [1.976935, 7.230636, 4.111906], [0.392859, 5.268348, 13.334685], [0.796276, 8.218563, 12.135826], [8.57898, 6.22293, 11.223587], [2.272954, 9.235565, 10.223014], [0.692252, 7.224222, 9.211293], [8.571063, 5.250397, 8.234727], [2.245807, 8.214391, 7.259276], [0.695203, 6.251742, 6.218165], [0.763892, 9.239928, 5.322535], [5.119509, 0.569855, 4.111171]]}, "relaxed_by_dft_angstrom": {"symbols": ["Mo", "Mo", "Mo", "Mo", "Mo", "Mo", "Mo", "Mo", "Mo", "Mo", "Mo", "Mo", "Mo", "Mo", "Mo", "Mo", "Mo", "Mo", "Mo", "Mo", "Mo", "Mo", "Mo", "Mo", "Mo", "Mo", "Mo", "Mo", "Mo", "Mo", "Mo", "Mo", "Mo", "Mo", "Mo", "Mo", "Mo", "Mo", "Mo", "Mo", "Mo", "Mo", "Mo", "Mo", "Mo", "Mo", "Mo", "Mo", "Mo", "Mo", "Mo", "Mo", "Mo", "Mo", "Mo", "Mo", "Mo", "Mo", "Mo", "Mo", "Mo", "Mo", "Mo", "Mo", "Mo", "Mo", "Mo", "Mo", "Mo", "Mo", "Mo", "Mo", "Mo", "Mo", "Mo", "Mo", "Mo", "Mo", "Mo", "Mo", "Mo", "Mo", "Mo", "Mo", "Mo", "Mo", "Mo", "Mo", "Mo", "Mo", "Mo", "Mo", "Mo", "Mo", "Mo", "Mo", "Mo", "Mo", "Mo", "Mo", "Mo", "Mo", "Mo", "Mo", "Mo", "Mo", "Mo", "Mo", "C"], "cell": [[9.4533, 0.0, 0.0], [0.0, 9.964653, 0.0], [0.0, 0.0, 18.447028]], "positions": [[1.562443, 3.238636, 14.533238], [3.235839, 1.241564, 15.443887], [3.2306, 4.251741, 16.453513], [1.667629, 2.245433, 17.455877], [0.104675, 0.2637, 18.419646], [3.235383, 3.247939, 0.985305], [1.692253, 1.268383, 1.998359], [1.579376, 4.249957, 2.920997], [3.545501, 2.145505, 4.1368], [1.96874, 0.288721, 13.335191], [2.375861, 3.240634, 12.144295], [0.699647, 1.245043, 11.227295], [3.856464, 4.250589, 10.218747], [2.270439, 2.244304, 9.22463], [0.681043, 0.2637, 8.249725], [3.842833, 3.241145, 7.236975], [2.239685, 1.272544, 6.263636], [2.355354, 4.26425, 5.318636], [3.135668, 8.218987, 14.531004], [4.810906, 6.223351, 15.44644], [4.80967, 9.234521, 16.448044], [3.238181, 7.223186, 17.45577], [1.666294, 5.251794, 18.434094], [4.825066, 8.215706, 0.964695], [3.247241, 6.253159, 2.00794], [3.242416, 9.263008, 2.913607], [5.119509, 7.09617, 4.111171], [3.54276, 5.276112, 13.334798], [3.956489, 8.218403, 12.143424], [2.273759, 6.223922, 11.22453], [5.429348, 9.234521, 10.221326], [3.844623, 7.221458, 9.222052], [2.26494, 5.248162, 8.242611], [5.413952, 8.215706, 7.257647], [3.84215, 6.245256, 6.243229], [3.900987, 9.206749, 5.33578], [4.707504, 3.240672, 14.526146], [6.388426, 1.242339, 15.437965], [6.382553, 4.250589, 16.450623], [4.81772, 2.247115, 17.441912], [3.247012, 0.268719, 18.424113], [6.396185, 3.241145, 0.985367], [4.851575, 1.287511, 1.930131], [4.731793, 4.241334, 2.906348], [6.693517, 2.145505, 4.085542], [5.119509, 0.287236, 13.334685], [5.531514, 3.240672, 12.143224], [3.850592, 1.242339, 11.231405], [7.008418, 4.251741, 10.215857], [5.421298, 2.247115, 9.227458], [3.831768, 0.256924, 8.254902], [7.003635, 3.247939, 7.237037], [5.387443, 1.287511, 6.292211], [5.507225, 4.241334, 5.315994], [6.282529, 8.218403, 14.525946], [7.965259, 6.223922, 15.44484], [7.963037, 9.234558, 16.440827], [6.394395, 7.221458, 17.447318], [4.814986, 5.242441, 18.427564], [7.985879, 8.210989, 0.963263], [6.396868, 6.245256, 1.979113], [6.338031, 9.206749, 2.886563], [8.256356, 7.233186, 4.108245], [6.696258, 5.276112, 13.334572], [7.10335, 8.218987, 12.138366], [5.428112, 6.223351, 11.22293], [8.5824, 9.232785, 10.218957], [7.000837, 7.223186, 9.2136], [5.424032, 5.242441, 8.241806], [8.564862, 8.224542, 7.228858], [6.991777, 6.253159, 6.214402], [6.996602, 9.263008, 5.308735], [7.863157, 3.240634, 14.525076], [0.086071, 1.245043, 15.442076], [0.082115, 4.253082, 16.45531], [7.968579, 2.244304, 17.44474], [6.40725, 0.256924, 18.414468], [0.092539, 3.245854, 0.987356], [7.999333, 1.272544, 1.958706], [7.883664, 4.26425, 2.903706], [0.392859, 2.20793, 4.111171], [8.270278, 0.288721, 13.334179], [8.676575, 3.238636, 12.136132], [7.003179, 1.241564, 11.225483], [0.703603, 4.253082, 10.21406], [8.571389, 2.245433, 9.213493], [6.992006, 0.268719, 8.245257], [0.693179, 3.245854, 7.234986], [8.546765, 1.268383, 6.223983], [8.659642, 4.249957, 5.301345], [-0.014788, 8.221776, 14.53362], [1.660206, 6.223032, 15.445575], [1.656618, 9.232785, 16.450413], [0.091715, 7.224703, 17.456702], [7.974078, 5.248162, 18.426759], [1.674156, 8.224542, 0.993484], [0.093752, 6.252833, 2.004139], [0.012027, 9.237915, 2.901969], [1.982661, 7.233186, 4.114097], [0.392859, 5.268551, 13.334685], [0.800506, 8.221776, 12.13575], [8.578812, 6.223032, 11.223795], [2.275981, 9.234558, 10.228543], [0.694003, 7.224703, 9.212668], [8.572723, 5.251794, 8.235276], [2.253139, 8.210989, 7.259079], [0.691966, 6.252833, 6.218203], [0.773691, 9.237915, 5.320373], [5.119509, 0.604462, 4.111171]]}}, {"cell": "clean Σ5(210) tilt boundary", "k_mesh": [4, 5, 2], "energy_eV": -417259.3642981963, "stress_GPa": [[2.1112, -0.0, -0.0], [-0.0, 2.8849, 0.6803], [-0.0, 0.6803, 0.0646]], "total_site_moment_bohr_magnetons": 0.0, "start_made_by": "relaxation in the learned potential PET-OMat", "start_angstrom": {"symbols": ["Mo", "Mo", "Mo", "Mo", "Mo", "Mo", "Mo", "Mo", "Mo", "Mo", "Mo", "Mo", "Mo", "Mo", "Mo", "Mo", "Mo", "Mo", "Mo", "Mo", "Mo", "Mo", "Mo", "Mo", "Mo", "Mo", "Mo", "Mo", "Mo", "Mo", "Mo", "Mo", "Mo", "Mo", "Mo", "Mo", "Mo", "Mo", "Mo", "Mo", "Mo", "Mo", "Mo", "Mo", "Mo", "Mo", "Mo", "Mo", "Mo", "Mo", "Mo", "Mo", "Mo", "Mo", "Mo", "Mo", "Mo", "Mo", "Mo", "Mo", "Mo", "Mo", "Mo", "Mo", "Mo", "Mo", "Mo", "Mo", "Mo", "Mo", "Mo", "Mo", "Mo", "Mo", "Mo", "Mo", "Mo", "Mo", "Mo", "Mo", "Mo", "Mo", "Mo", "Mo"], "cell": [[9.4533, 0.0, 0.0], [0.0, 7.046074, -0.0], [0.0, -3.053299, 20.233088]], "positions": [[2.997783, 3.640136, 15.778866], [1.420515, 1.489416, 16.31053], [2.972782, -0.55738, 17.06934], [1.408091, 4.330616, 17.81642], [2.986838, 2.212335, 18.487894], [1.411616, 0.116367, 19.184777], [2.984653, -1.9943, 19.892651], [1.409103, 5.977842, 0.371061], [2.987166, 3.867176, 1.078935], [1.411288, 1.771207, 1.775817], [2.983641, -0.347074, 2.447291], [1.397232, 4.540922, 3.194372], [2.996065, 2.494126, 3.953182], [1.422233, 0.343406, 4.484846], [1.345103, -1.209489, 15.034734], [1.476311, 3.193314, 13.77445], [9.368434, 0.974636, 13.608447], [1.586668, -1.137845, 12.573951], [9.403434, 3.758377, 11.776877], [1.529087, 1.619054, 11.233586], [9.423526, -0.430827, 10.546249], [1.545776, 4.414369, 9.717463], [9.406837, 2.364488, 9.030125], [1.525684, 0.225165, 8.486834], [0.011118, 5.121387, 7.689761], [1.490684, 3.008906, 6.655264], [9.354061, 0.790228, 6.489261], [2.920653, 5.193031, 5.228978], [6.148883, 3.640136, 15.778866], [4.571615, 1.489416, 16.31053], [6.123882, -0.55738, 17.06934], [4.559191, 4.330616, 17.81642], [6.137938, 2.212335, 18.487894], [4.562716, 0.116367, 19.184777], [6.135753, -1.9943, 19.892651], [4.560203, 5.977842, 0.371061], [6.138266, 3.867176, 1.078935], [4.562388, 1.771207, 1.775817], [6.134741, -0.347074, 2.447291], [4.548332, 4.540922, 3.194372], [6.147165, 2.494126, 3.953182], [4.573333, 0.343406, 4.484846], [4.496203, -1.209489, 15.034734], [4.627411, 3.193314, 13.77445], [3.066234, 0.974636, 13.608447], [4.737768, -1.137845, 12.573951], [3.101234, 3.758377, 11.776877], [4.680187, 1.619054, 11.233586], [3.121326, -0.430827, 10.546249], [4.696876, 4.414369, 9.717463], [3.104637, 2.364488, 9.030125], [4.676784, 0.225165, 8.486834], [3.162218, 5.121387, 7.689761], [4.641784, 3.008906, 6.655264], [3.051861, 0.790228, 6.489261], [6.071753, 5.193031, 5.228978], [9.299983, 3.640136, 15.778866], [7.722715, 1.489416, 16.31053], [9.274982, -0.55738, 17.06934], [7.710291, 4.330616, 17.81642], [9.289038, 2.212335, 18.487894], [7.713816, 0.116367, 19.184777], [9.286853, -1.9943, 19.892651], [7.711303, 5.977842, 0.371061], [9.289366, 3.867176, 1.078935], [7.713488, 1.771207, 1.775817], [9.285841, -0.347074, 2.447291], [7.699432, 4.540922, 3.194372], [9.298265, 2.494126, 3.953182], [7.724433, 0.343406, 4.484846], [7.647303, -1.209489, 15.034734], [7.778511, 3.193314, 13.77445], [6.217334, 0.974636, 13.608447], [7.888868, -1.137845, 12.573951], [6.252334, 3.758377, 11.776877], [7.831287, 1.619054, 11.233586], [6.272426, -0.430827, 10.546249], [7.847976, 4.414369, 9.717463], [6.255737, 2.364488, 9.030125], [7.827884, 0.225165, 8.486834], [6.313318, 5.121387, 7.689761], [7.792884, 3.008906, 6.655264], [6.202961, 0.790228, 6.489261], [9.222853, 5.193031, 5.228978]]}, "relaxed_by_dft_angstrom": {"symbols": ["Mo", "Mo", "Mo", "Mo", "Mo", "Mo", "Mo", "Mo", "Mo", "Mo", "Mo", "Mo", "Mo", "Mo", "Mo", "Mo", "Mo", "Mo", "Mo", "Mo", "Mo", "Mo", "Mo", "Mo", "Mo", "Mo", "Mo", "Mo", "Mo", "Mo", "Mo", "Mo", "Mo", "Mo", "Mo", "Mo", "Mo", "Mo", "Mo", "Mo", "Mo", "Mo", "Mo", "Mo", "Mo", "Mo", "Mo", "Mo", "Mo", "Mo", "Mo", "Mo", "Mo", "Mo", "Mo", "Mo", "Mo", "Mo", "Mo", "Mo", "Mo", "Mo", "Mo", "Mo", "Mo", "Mo", "Mo", "Mo", "Mo", "Mo", "Mo", "Mo", "Mo", "Mo", "Mo", "Mo", "Mo", "Mo", "Mo", "Mo", "Mo", "Mo", "Mo", "Mo"], "cell": [[9.4533, 0.0, 0.0], [0.0, 7.046074, 0.0], [0.0, -3.053299, 20.233088]], "positions": [[2.954539, 3.603822, 15.80185], [1.395892, 1.450351, 16.31299], [2.915157, -0.58458, 17.067866], [1.364966, 4.325785, 17.814678], [2.950247, 2.198098, 18.488725], [1.375812, 0.106427, 19.184645], [2.944017, -1.994581, 19.902513], [1.368467, 5.978123, 0.361198], [2.951362, 3.877115, 1.079066], [1.374697, 1.785444, 1.774987], [2.940516, -0.342243, 2.449033], [1.339607, 4.568123, 3.195846], [2.971442, 2.533191, 3.950722], [1.378989, 0.37972, 4.461862], [1.226199, -1.214053, 15.004457], [1.498674, 3.257589, 13.785637], [9.393061, 1.011698, 13.588055], [1.709827, -1.13447, 12.574357], [9.481789, 3.753177, 11.771745], [1.596245, 1.622353, 11.228971], [9.508416, -0.436899, 10.548384], [1.630666, 4.420441, 9.715327], [9.473995, 2.361189, 9.034741], [1.604039, 0.230365, 8.491966], [0.134277, 5.118012, 7.689355], [1.515311, 2.971844, 6.675657], [9.376424, 0.725953, 6.478075], [2.801749, 5.197595, 5.259254], [6.105639, 3.603822, 15.80185], [4.546992, 1.450351, 16.31299], [6.066257, -0.58458, 17.067866], [4.516066, 4.325785, 17.814678], [6.101347, 2.198098, 18.488725], [4.526912, 0.106427, 19.184645], [6.095117, -1.994581, 19.902513], [4.519567, 5.978123, 0.361198], [6.102462, 3.877115, 1.079066], [4.525797, 1.785444, 1.774987], [6.091616, -0.342243, 2.449033], [4.490707, 4.568123, 3.195846], [6.122542, 2.533191, 3.950722], [4.530089, 0.37972, 4.461862], [4.377299, -1.214053, 15.004457], [4.649774, 3.257589, 13.785637], [3.090861, 1.011698, 13.588055], [4.860927, -1.13447, 12.574357], [3.179589, 3.753177, 11.771745], [4.747345, 1.622353, 11.228971], [3.206216, -0.436899, 10.548384], [4.781766, 4.420441, 9.715327], [3.171795, 2.361189, 9.034741], [4.755139, 0.230365, 8.491966], [3.285377, 5.118012, 7.689355], [4.666411, 2.971844, 6.675657], [3.074224, 0.725953, 6.478075], [5.952849, 5.197595, 5.259254], [9.256739, 3.603822, 15.80185], [7.698092, 1.450351, 16.31299], [9.217357, -0.58458, 17.067866], [7.667166, 4.325785, 17.814678], [9.252447, 2.198098, 18.488725], [7.678012, 0.106427, 19.184645], [9.246217, -1.994581, 19.902513], [7.670667, 5.978123, 0.361198], [9.253562, 3.877115, 1.079066], [7.676897, 1.785444, 1.774987], [9.242716, -0.342243, 2.449033], [7.641807, 4.568123, 3.195846], [9.273642, 2.533191, 3.950722], [7.681189, 0.37972, 4.461862], [7.528399, -1.214053, 15.004457], [7.800874, 3.257589, 13.785637], [6.241961, 1.011698, 13.588055], [8.012027, -1.13447, 12.574357], [6.330689, 3.753177, 11.771745], [7.898445, 1.622353, 11.228971], [6.357316, -0.436899, 10.548384], [7.932866, 4.420441, 9.715327], [6.322895, 2.361189, 9.034741], [7.906239, 0.230365, 8.491966], [6.436477, 5.118012, 7.689355], [7.817511, 2.971844, 6.675657], [6.225324, 0.725953, 6.478075], [9.103949, 5.197595, 5.259254]]}}, {"cell": "Σ5(210) tilt boundary with one C", "site": "interstitial, 8 neighbours at 2.23–2.33 Å and the next at 3.24", "energy_from_the_grain_eV": -2.839, "k_mesh": [4, 5, 2], "energy_eV": -417512.3096148774, "stress_GPa": [[1.7892, 0.002, 0.6429], [0.002, 2.2383, 0.2177], [0.6429, 0.2177, -1.2741]], "total_site_moment_bohr_magnetons": 0.0, "start_made_by": "relaxation in the learned potential PET-OMat", "start_angstrom": {"symbols": ["Mo", "Mo", "Mo", "Mo", "Mo", "Mo", "Mo", "Mo", "Mo", "Mo", "Mo", "Mo", "Mo", "Mo", "Mo", "Mo", "Mo", "Mo", "Mo", "Mo", "Mo", "Mo", "Mo", "Mo", "Mo", "Mo", "Mo", "Mo", "Mo", "Mo", "Mo", "Mo", "Mo", "Mo", "Mo", "Mo", "Mo", "Mo", "Mo", "Mo", "Mo", "Mo", "Mo", "Mo", "Mo", "Mo", "Mo", "Mo", "Mo", "Mo", "Mo", "Mo", "Mo", "Mo", "Mo", "Mo", "Mo", "Mo", "Mo", "Mo", "Mo", "Mo", "Mo", "Mo", "Mo", "Mo", "Mo", "Mo", "Mo", "Mo", "Mo", "Mo", "Mo", "Mo", "Mo", "Mo", "Mo", "Mo", "Mo", "Mo", "Mo", "Mo", "Mo", "Mo", "C"], "cell": [[9.4533, 0.0, 0.0], [0.0, 7.046074, 0.0], [0.0, -3.053299, 20.233088]], "positions": [[2.989148, 3.588497, 15.816673], [1.432919, 1.434839, 16.317358], [2.974767, -0.603091, 17.079778], [1.413735, 4.304722, 17.822926], [2.995827, 2.176107, 18.492468], [1.420358, 0.084019, 19.187366], [2.991768, -2.017718, 19.907019], [1.417829, 5.951338, 0.362124], [2.996618, 3.852173, 1.074865], [1.421856, 1.753367, 1.774632], [2.989275, -0.36675, 2.447477], [1.408015, 4.539631, 3.188442], [3.007824, 2.504046, 3.936483], [1.41196, 0.353166, 4.480696], [1.33862, -1.223994, 15.023629], [1.481643, 3.268445, 13.801516], [9.360646, 1.022984, 13.606894], [1.583045, -1.113231, 12.590643], [9.41974, 3.772124, 11.802607], [1.524688, 1.644262, 11.245752], [9.427607, -0.410096, 10.577792], [1.546701, 4.446703, 9.745888], [9.401555, 2.405276, 9.042181], [1.537017, 0.26089, 8.502239], [-0.05013, 5.163194, 7.747712], [1.466101, 3.043484, 6.741472], [9.344408, 0.778648, 6.490823], [2.913424, 5.205435, 5.240785], [6.139206, 3.589553, 15.815385], [4.582728, 1.434839, 16.317358], [6.12524, -0.602565, 17.078148], [4.564815, 4.304722, 17.822926], [6.146817, 2.175353, 18.489334], [4.572878, 0.084019, 19.187366], [6.142056, -2.02105, 19.900505], [4.565706, 5.951338, 0.362124], [6.14401, 3.848637, 1.07054], [4.569797, 1.753367, 1.774632], [6.134184, -0.370857, 2.44171], [4.541518, 4.539631, 3.188442], [6.148902, 2.508505, 3.933406], [4.566335, 0.353166, 4.480696], [4.488227, -1.223994, 15.023629], [4.627944, 3.268445, 13.801516], [3.05709, 1.020438, 13.601856], [4.72819, -1.113231, 12.590643], [3.110782, 3.775007, 11.792861], [4.674427, 1.644262, 11.245752], [3.117315, -0.41158, 10.560351], [4.687928, 4.446703, 9.745888], [3.099558, 2.392233, 9.055507], [4.684546, 0.26089, 8.502239], [3.155618, 5.156602, 7.70981], [4.648078, 3.043484, 6.741472], [3.054794, 0.773927, 6.490289], [6.113049, 5.205721, 5.24157], [9.292389, 3.589553, 15.815385], [7.734474, 1.436119, 16.315404], [9.277593, -0.602565, 17.078148], [7.715925, 4.305449, 17.821839], [9.298136, 2.175353, 18.489334], [7.723268, 0.084184, 19.18286], [9.294779, -2.02105, 19.900505], [7.718418, 5.950506, 0.357237], [9.302525, 3.848637, 1.07054], [7.722477, 1.753208, 1.761615], [9.297665, -0.370857, 2.44171], [7.701417, 4.532698, 3.17134], [9.320045, 2.508505, 3.933406], [7.715798, 0.363957, 4.428959], [7.640074, -1.221218, 15.02395], [7.781444, 3.275984, 13.805979], [6.206833, 1.022984, 13.606894], [7.882268, -1.11687, 12.593559], [6.255123, 3.772124, 11.802607], [7.826208, 1.645614, 11.260462], [6.260322, -0.410096, 10.577792], [7.843965, 4.444097, 9.781799], [6.25086, 2.405276, 9.042181], [7.837432, 0.280612, 8.568306], [6.361365, 5.163194, 7.747712], [7.78374, 3.039969, 6.257272], [6.218479, 0.778648, 6.490823], [9.167098, 5.205721, 5.24157], [7.759065, -0.758034, 6.493545]]}, "relaxed_by_dft_angstrom": {"symbols": ["Mo", "Mo", "Mo", "Mo", "Mo", "Mo", "Mo", "Mo", "Mo", "Mo", "Mo", "Mo", "Mo", "Mo", "Mo", "Mo", "Mo", "Mo", "Mo", "Mo", "Mo", "Mo", "Mo", "Mo", "Mo", "Mo", "Mo", "Mo", "Mo", "Mo", "Mo", "Mo", "Mo", "Mo", "Mo", "Mo", "Mo", "Mo", "Mo", "Mo", "Mo", "Mo", "Mo", "Mo", "Mo", "Mo", "Mo", "Mo", "Mo", "Mo", "Mo", "Mo", "Mo", "Mo", "Mo", "Mo", "Mo", "Mo", "Mo", "Mo", "Mo", "Mo", "Mo", "Mo", "Mo", "Mo", "Mo", "Mo", "Mo", "Mo", "Mo", "Mo", "Mo", "Mo", "Mo", "Mo", "Mo", "Mo", "Mo", "Mo", "Mo", "Mo", "Mo", "Mo", "C"], "cell": [[9.4533, 0.0, 0.0], [0.0, 7.046074, 0.0], [0.0, -3.053299, 20.233088]], "positions": [[2.963712, 3.568672, 15.819783], [1.406356, 1.417891, 16.312314], [2.928402, -0.625927, 17.082683], [1.38394, 4.286004, 17.824255], [2.974032, 2.152963, 18.489908], [1.402752, 0.062411, 19.181053], [2.973746, -2.045046, 19.904349], [1.405544, 5.925715, 0.355755], [2.984282, 3.827936, 1.073673], [1.41262, 1.720122, 1.763022], [2.993653, -0.393044, 2.450818], [1.421231, 4.5004, 3.168558], [3.007455, 2.460843, 3.926005], [1.43035, 0.318254, 4.482077], [1.241877, -1.233761, 15.019423], [1.486836, 3.273162, 13.801457], [9.366454, 1.030725, 13.595065], [1.653701, -1.081358, 12.598585], [9.446006, 3.804378, 11.803684], [1.549482, 1.668394, 11.242924], [9.461361, -0.378631, 10.574462], [1.568439, 4.480304, 9.753536], [9.432119, 2.435874, 9.034307], [1.538505, 0.278372, 8.49605], [-0.074932, 5.21201, 7.746729], [1.46236, 3.116445, 6.777328], [9.370341, 0.847462, 6.491583], [2.897852, 5.184267, 5.233087], [6.116899, 3.572266, 15.818342], [4.557852, 1.419122, 16.310963], [6.081028, -0.622744, 17.077687], [4.534928, 4.285825, 17.825762], [6.122311, 2.152809, 18.489165], [4.554275, 0.061752, 19.186561], [6.122031, -2.045787, 19.897611], [4.55284, 5.923705, 0.366544], [6.128083, 3.820603, 1.073965], [4.561565, 1.719016, 1.778318], [6.132414, -0.397005, 2.445406], [4.561138, 4.499122, 3.212579], [6.144249, 2.450794, 3.930609], [4.583223, 0.301282, 4.503051], [4.391128, -1.225891, 15.022426], [4.633234, 3.286464, 13.807343], [3.065982, 1.038801, 13.601003], [4.805525, -1.079856, 12.603637], [3.136704, 3.810769, 11.800354], [4.697479, 1.672246, 11.255775], [3.144582, -0.377969, 10.565934], [4.702103, 4.480198, 9.771681], [3.116381, 2.432435, 9.058027], [4.69225, 0.293729, 8.511177], [3.18705, 5.196135, 7.71524], [4.68733, 3.11203, 6.785158], [3.062609, 0.832915, 6.499792], [6.195432, 5.201236, 5.221499], [9.266353, 3.567511, 15.818321], [7.706738, 1.420505, 16.313653], [9.231015, -0.623151, 17.072843], [7.685306, 4.286042, 17.824897], [9.275595, 2.15107, 18.486593], [7.703331, 0.059681, 19.185502], [9.275963, -2.044336, 19.892282], [7.703436, 5.92556, 0.358627], [9.287685, 3.821344, 1.067994], [7.710361, 1.717502, 1.761986], [9.300623, -0.395038, 2.432267], [7.714813, 4.49958, 3.170942], [9.316156, 2.451136, 3.91642], [7.74008, 0.310077, 4.450241], [7.540599, -1.229361, 15.019143], [7.791516, 3.279327, 13.810398], [6.221434, 1.044976, 13.612414], [7.953805, -1.092346, 12.586544], [6.282851, 3.803747, 11.811781], [7.854006, 1.674413, 11.260444], [6.288316, -0.376157, 10.58719], [7.864881, 4.468424, 9.775168], [6.260887, 2.429446, 9.047372], [7.836695, 0.312072, 8.550791], [6.321854, 5.200895, 7.787851], [7.788416, 3.091645, 6.152016], [6.210686, 0.842986, 6.498034], [9.262013, 5.190681, 5.184059], [7.79337, -0.729329, 6.50307]]}}, {"cell": "Σ5(210) tilt boundary with one C", "site": "interstitial, 6 neighbours at 2.07–2.19 Å and the next at 3.45", "energy_from_the_grain_eV": -2.595, "k_mesh": [4, 5, 2], "energy_eV": -417512.05227782234, "stress_GPa": [[1.5058, 0.1249, -0.4591], [0.1249, 1.8176, 0.0896], [-0.4591, 0.0896, -1.612]], "total_site_moment_bohr_magnetons": 0.0, "start_made_by": "relaxation in the learned potential PET-OMat", "start_angstrom": {"symbols": ["Mo", "Mo", "Mo", "Mo", "Mo", "Mo", "Mo", "Mo", "Mo", "Mo", "Mo", "Mo", "Mo", "Mo", "Mo", "Mo", "Mo", "Mo", "Mo", "Mo", "Mo", "Mo", "Mo", "Mo", "Mo", "Mo", "Mo", "Mo", "Mo", "Mo", "Mo", "Mo", "Mo", "Mo", "Mo", "Mo", "Mo", "Mo", "Mo", "Mo", "Mo", "Mo", "Mo", "Mo", "Mo", "Mo", "Mo", "Mo", "Mo", "Mo", "Mo", "Mo", "Mo", "Mo", "Mo", "Mo", "Mo", "Mo", "Mo", "Mo", "Mo", "Mo", "Mo", "Mo", "Mo", "Mo", "Mo", "Mo", "Mo", "Mo", "Mo", "Mo", "Mo", "Mo", "Mo", "Mo", "Mo", "Mo", "Mo", "Mo", "Mo", "Mo", "Mo", "Mo", "C"], "cell": [[9.4533, 0.0, 0.0], [0.0, 7.046074, 0.0], [0.0, -3.053299, 20.233088]], "positions": [[2.96689, 3.648851, 15.812969], [1.452833, 1.422993, 16.277212], [2.946418, -0.733609, 17.27705], [1.371922, 4.261873, 17.832809], [2.968937, 2.147764, 18.497123], [1.376872, 0.063006, 19.214842], [2.962022, -2.073268, 19.957436], [1.382752, 5.920075, 0.375565], [2.96765, 3.821409, 1.089082], [1.387521, 1.726188, 1.781966], [2.957772, -0.406686, 2.46636], [1.36258, 4.510739, 3.200674], [2.977, 2.472265, 3.932438], [1.381876, 0.324406, 4.47188], [1.31889, -1.163779, 14.972865], [1.46674, 3.323483, 13.780126], [9.346468, 1.04971, 13.513893], [1.572166, -1.090909, 12.502984], [9.41036, 3.813277, 11.764022], [1.511156, 1.699345, 11.181853], [9.417794, -0.374177, 10.518184], [1.546616, 4.482669, 9.696667], [9.397153, 2.431018, 9.00687], [1.533609, 0.291419, 8.469586], [0.017579, 5.187115, 7.704034], [1.464502, 3.042539, 6.744443], [9.342164, 0.774862, 6.465165], [2.849124, 5.176007, 5.259349], [6.121303, 3.58404, 15.803235], [4.509647, 1.4221, 16.277751], [6.094257, -0.628569, 17.08881], [4.552326, 4.260389, 17.834012], [6.12771, 2.149062, 18.493938], [4.559895, 0.060784, 19.217275], [6.115897, -2.052749, 19.914383], [4.540554, 5.919358, 0.377342], [6.121634, 3.822865, 1.094179], [4.541663, 1.72265, 1.784387], [6.10729, -0.400896, 2.462487], [4.514866, 4.507777, 3.2144], [6.129462, 2.467934, 3.929208], [4.536069, 0.310703, 4.479632], [4.441515, -1.168307, 14.97952], [4.621815, 3.320653, 13.779474], [3.049581, 1.044369, 13.457103], [4.752605, -1.091036, 12.507594], [3.1087, 3.815049, 11.754865], [4.689997, 1.701778, 11.179022], [3.122225, -0.366609, 10.510421], [4.699815, 4.483799, 9.698422], [3.101456, 2.433211, 9.000256], [4.68466, 0.307534, 8.467349], [3.181599, 5.189786, 7.700565], [4.606161, 3.029277, 6.282515], [3.034565, 0.775323, 6.463285], [6.010401, 5.172319, 5.288421], [9.264947, 3.58796, 15.802368], [7.710177, 1.421595, 16.314657], [9.251483, -0.627577, 17.088115], [7.688252, 4.281999, 17.823665], [9.261717, 2.150765, 18.492782], [7.694676, 0.062444, 19.19758], [9.262631, -2.049241, 19.91534], [7.687727, 5.921594, 0.369112], [9.263004, 3.82465, 1.089234], [7.691955, 1.723486, 1.779214], [9.258822, -0.396732, 2.453206], [7.666505, 4.509355, 3.206024], [9.279777, 2.474396, 3.934448], [7.684372, 0.311496, 4.476127], [7.605246, -1.199948, 15.020255], [7.770623, 3.294785, 13.780259], [6.205043, 1.048822, 13.509787], [7.892125, -1.074134, 12.572046], [6.262273, 3.814689, 11.763779], [7.824676, 1.687806, 11.207771], [6.277231, -0.369132, 10.522878], [7.848773, 4.482933, 9.712233], [6.251612, 2.438168, 8.992687], [7.840444, 0.310471, 8.476044], [6.33683, 5.19288, 7.726759], [7.775209, 3.035494, 6.268892], [6.194789, 0.773772, 6.46509], [9.17232, 5.18026, 5.257431], [3.00174, 0.232652, 15.393022]]}, "relaxed_by_dft_angstrom": {"symbols": ["Mo", "Mo", "Mo", "Mo", "Mo", "Mo", "Mo", "Mo", "Mo", "Mo", "Mo", "Mo", "Mo", "Mo", "Mo", "Mo", "Mo", "Mo", "Mo", "Mo", "Mo", "Mo", "Mo", "Mo", "Mo", "Mo", "Mo", "Mo", "Mo", "Mo", "Mo", "Mo", "Mo", "Mo", "Mo", "Mo", "Mo", "Mo", "Mo", "Mo", "Mo", "Mo", "Mo", "Mo", "Mo", "Mo", "Mo", "Mo", "Mo", "Mo", "Mo", "Mo", "Mo", "Mo", "Mo", "Mo", "Mo", "Mo", "Mo", "Mo", "Mo", "Mo", "Mo", "Mo", "Mo", "Mo", "Mo", "Mo", "Mo", "Mo", "Mo", "Mo", "Mo", "Mo", "Mo", "Mo", "Mo", "Mo", "Mo", "Mo", "Mo", "Mo", "Mo", "Mo", "C"], "cell": [[9.4533, 0.0, 0.0], [0.0, 7.046074, 0.0], [0.0, -3.053299, 20.233088]], "positions": [[2.971917, 3.658656, 15.806793], [1.432715, 1.431726, 16.284167], [2.944816, -0.727623, 17.269538], [1.361094, 4.252834, 17.830779], [2.949137, 2.141055, 18.492629], [1.356545, 0.055806, 19.209046], [2.937378, -2.082995, 19.948896], [1.360205, 5.907802, 0.379876], [2.93941, 3.806819, 1.087288], [1.358609, 1.710918, 1.785456], [2.928124, -0.418441, 2.469248], [1.333761, 4.488768, 3.210743], [2.944156, 2.436366, 3.932352], [1.351212, 0.293934, 4.486033], [1.328646, -1.159072, 14.974308], [1.47684, 3.315797, 13.785256], [9.359169, 1.070465, 13.515805], [1.595892, -1.082767, 12.474538], [9.431733, 3.839651, 11.76399], [1.545467, 1.725228, 11.185644], [9.4545, -0.35397, 10.523733], [1.601368, 4.498367, 9.686621], [9.431796, 2.462359, 9.009617], [1.564869, 0.312203, 8.481544], [0.097506, 5.214899, 7.70037], [1.465958, 3.065724, 6.726941], [9.3403, 0.812043, 6.475149], [2.795901, 5.161477, 5.254177], [6.127578, 3.573662, 15.80691], [4.506355, 1.427325, 16.299213], [6.0866, -0.630888, 17.09865], [4.542997, 4.246983, 17.839145], [6.108106, 2.139418, 18.501051], [4.537617, 0.052151, 19.216489], [6.093492, -2.065794, 19.913393], [4.518532, 5.906098, 0.383987], [6.094395, 3.80476, 1.097755], [4.510399, 1.705741, 1.78773], [6.078465, -0.415022, 2.46465], [4.487982, 4.485602, 3.218478], [6.094009, 2.428405, 3.932252], [4.504948, 0.274265, 4.489809], [4.473178, -1.199723, 15.022225], [4.640434, 3.292311, 13.784111], [3.07555, 1.018002, 13.464242], [4.7724, -1.076523, 12.524036], [3.133707, 3.834161, 11.757795], [4.720151, 1.723456, 11.190047], [3.158508, -0.344545, 10.507441], [4.750252, 4.508416, 9.691462], [3.133296, 2.464252, 8.997551], [4.720686, 0.344324, 8.482338], [3.277573, 5.21696, 7.674965], [4.58874, 3.032072, 6.255941], [3.028246, 0.786987, 6.477466], [5.965833, 5.159375, 5.273487], [9.26829, 3.59347, 15.798109], [7.712987, 1.423281, 16.304623], [9.245894, -0.629091, 17.08606], [7.67844, 4.275678, 17.823386], [9.244776, 2.14567, 18.496974], [7.676175, 0.052981, 19.189374], [9.241912, -2.061172, 19.911932], [7.665652, 5.909709, 0.375116], [9.237237, 3.805886, 1.092758], [7.660582, 1.7047, 1.77883], [9.229271, -0.411405, 2.453051], [7.634578, 4.481413, 3.204871], [9.240142, 2.437065, 3.932385], [7.658039, 0.270891, 4.488064], [7.587436, -1.190249, 15.028375], [7.787553, 3.291653, 13.785827], [6.225986, 1.047253, 13.495818], [7.919688, -1.054866, 12.56011], [6.282734, 3.845879, 11.769661], [7.858076, 1.71621, 11.209729], [6.316237, -0.345984, 10.520412], [7.901733, 4.503878, 9.710414], [6.285859, 2.474154, 9.001941], [7.872131, 0.341493, 8.480453], [6.421706, 5.215907, 7.697035], [7.766868, 3.045898, 6.23627], [6.186829, 0.785448, 6.473519], [9.123336, 5.163786, 5.239204], [2.940813, 0.217096, 15.370648]]}}, {"cell": "Σ5(210) tilt boundary with one C", "site": "interstitial, 6 neighbours at 2.07–2.18 Å and the next at 3.47", "energy_from_the_grain_eV": -2.535, "k_mesh": [4, 5, 2], "energy_eV": -417512.0021204425, "stress_GPa": [[1.5155, 0.0966, -0.407], [0.0966, 1.951, 0.6373], [-0.407, 0.6373, -1.3658]], "total_site_moment_bohr_magnetons": 0.0, "start_made_by": "relaxation in the learned potential PET-OMat", "start_angstrom": {"symbols": ["Mo", "Mo", "Mo", "Mo", "Mo", "Mo", "Mo", "Mo", "Mo", "Mo", "Mo", "Mo", "Mo", "Mo", "Mo", "Mo", "Mo", "Mo", "Mo", "Mo", "Mo", "Mo", "Mo", "Mo", "Mo", "Mo", "Mo", "Mo", "Mo", "Mo", "Mo", "Mo", "Mo", "Mo", "Mo", "Mo", "Mo", "Mo", "Mo", "Mo", "Mo", "Mo", "Mo", "Mo", "Mo", "Mo", "Mo", "Mo", "Mo", "Mo", "Mo", "Mo", "Mo", "Mo", "Mo", "Mo", "Mo", "Mo", "Mo", "Mo", "Mo", "Mo", "Mo", "Mo", "Mo", "Mo", "Mo", "Mo", "Mo", "Mo", "Mo", "Mo", "Mo", "Mo", "Mo", "Mo", "Mo", "Mo", "Mo", "Mo", "Mo", "Mo", "Mo", "Mo", "C"], "cell": [[9.4533, 0.0, 0.0], [0.0, 7.046074, 0.0], [0.0, -3.053299, 20.233088]], "positions": [[2.981688, 3.596925, 15.813589], [1.366868, 1.436836, 16.292657], [2.948946, -0.608546, 17.105806], [1.408416, 4.282078, 17.848704], [2.984387, 2.174877, 18.509039], [1.415258, 0.087909, 19.232739], [2.971873, -2.020659, 19.931487], [1.395461, 5.952145, 0.392913], [2.977727, 3.856595, 1.107564], [1.397814, 1.761615, 1.801907], [2.961267, -0.361101, 2.470381], [1.366084, 4.543192, 3.223678], [2.987384, 2.516969, 3.966308], [1.392302, 0.361608, 4.483082], [1.288215, -1.164462, 15.001521], [1.493597, 3.311687, 13.79144], [9.378844, 1.035208, 13.46516], [1.644437, -1.107857, 12.529644], [9.445931, 3.79472, 11.76439], [1.573335, 1.676334, 11.192521], [9.463521, -0.394679, 10.524304], [1.588008, 4.457617, 9.704793], [9.438141, 2.400973, 9.021323], [1.572009, 0.265128, 8.479966], [0.081222, 5.15553, 7.694131], [1.495686, 3.001432, 6.655276], [9.363839, 0.758908, 6.479207], [2.848144, 5.205119, 5.261897], [6.125706, 3.606314, 15.810865], [4.570581, 1.43885, 16.332156], [6.105494, -0.606121, 17.098623], [4.545333, 4.305252, 17.836648], [6.118909, 2.176178, 18.507105], [4.551892, 0.089607, 19.213066], [6.117653, -2.019687, 19.929772], [4.543615, 5.954655, 0.383898], [6.120367, 3.856807, 1.106551], [4.547204, 1.762415, 1.796608], [6.113473, -0.360758, 2.469749], [4.515746, 4.545693, 3.213923], [6.135259, 2.517064, 3.96598], [4.542475, 0.363057, 4.480458], [4.440233, -1.192109, 15.033158], [4.642625, 3.285442, 13.791037], [3.08027, 1.036889, 13.521956], [4.791378, -1.091179, 12.58388], [3.146272, 3.795126, 11.774175], [4.709729, 1.66347, 11.217768], [3.164859, -0.402222, 10.532121], [4.737765, 4.456117, 9.711792], [3.13741, 2.398602, 9.027375], [4.720797, 0.265872, 8.485216], [3.231315, 5.153088, 7.693748], [4.645924, 3.003434, 6.66368], [3.063162, 0.757536, 6.480591], [5.994373, 5.20501, 5.260456], [9.280812, 3.664987, 15.825089], [7.766219, 1.439552, 16.293292], [9.254028, -0.712982, 17.293948], [7.680846, 4.285438, 17.846167], [9.277889, 2.172366, 18.512768], [7.685778, 0.088968, 19.232899], [9.271042, -2.044175, 19.973526], [7.691264, 5.953155, 0.391592], [9.275498, 3.853723, 1.107508], [7.696248, 1.76181, 1.801969], [9.263912, -0.370544, 2.483292], [7.665552, 4.543577, 3.222793], [9.287915, 2.515563, 3.964914], [7.692381, 0.362044, 4.483205], [7.62371, -1.152506, 14.98496], [7.794345, 3.318226, 13.792088], [6.221502, 1.041726, 13.521938], [7.916721, -1.111578, 12.511399], [6.292575, 3.791902, 11.772709], [7.847717, 1.676832, 11.191532], [6.30528, -0.402709, 10.527933], [7.888432, 4.45606, 9.70052], [6.284533, 2.398708, 9.026189], [7.871531, 0.264708, 8.479397], [6.379745, 5.153208, 7.691503], [7.796247, 3.000437, 6.649692], [6.210337, 0.757646, 6.480246], [9.146327, 5.203175, 5.264053], [9.309141, 0.244496, 15.40774]]}, "relaxed_by_dft_angstrom": {"symbols": ["Mo", "Mo", "Mo", "Mo", "Mo", "Mo", "Mo", "Mo", "Mo", "Mo", "Mo", "Mo", "Mo", "Mo", "Mo", "Mo", "Mo", "Mo", "Mo", "Mo", "Mo", "Mo", "Mo", "Mo", "Mo", "Mo", "Mo", "Mo", "Mo", "Mo", "Mo", "Mo", "Mo", "Mo", "Mo", "Mo", "Mo", "Mo", "Mo", "Mo", "Mo", "Mo", "Mo", "Mo", "Mo", "Mo", "Mo", "Mo", "Mo", "Mo", "Mo", "Mo", "Mo", "Mo", "Mo", "Mo", "Mo", "Mo", "Mo", "Mo", "Mo", "Mo", "Mo", "Mo", "Mo", "Mo", "Mo", "Mo", "Mo", "Mo", "Mo", "Mo", "Mo", "Mo", "Mo", "Mo", "Mo", "Mo", "Mo", "Mo", "Mo", "Mo", "Mo", "Mo", "C"], "cell": [[9.4533, 0.0, 0.0], [0.0, 7.046074, 0.0], [0.0, -3.053299, 20.233088]], "positions": [[2.986624, 3.605629, 15.812616], [1.362695, 1.455059, 16.314537], [2.94851, -0.593507, 17.109035], [1.403437, 4.283259, 17.850151], [2.970654, 2.183017, 18.51487], [1.399543, 0.09601, 19.231705], [2.956803, -2.015055, 19.930555], [1.380148, 5.956648, 0.397116], [2.96146, 3.858381, 1.113142], [1.377622, 1.76432, 1.80387], [2.941284, -0.358678, 2.472342], [1.341748, 4.541764, 3.225453], [2.966743, 2.510834, 3.973533], [1.375316, 0.353975, 4.485401], [1.324003, -1.188812, 15.04826], [1.50068, 3.273989, 13.793083], [9.397862, 1.001913, 13.471239], [1.653431, -1.114551, 12.549708], [9.458055, 3.789698, 11.762992], [1.593441, 1.671147, 11.204702], [9.487292, -0.392809, 10.524654], [1.619787, 4.455911, 9.701981], [9.462491, 2.408212, 9.018917], [1.59519, 0.26801, 8.491627], [0.134525, 5.155585, 7.681417], [1.505371, 2.995329, 6.63174], [9.365015, 0.757162, 6.485734], [2.815015, 5.194092, 5.266543], [6.126871, 3.625663, 15.804908], [4.569516, 1.455956, 16.326808], [6.106538, -0.590226, 17.093003], [4.538163, 4.3144, 17.833979], [6.106254, 2.18799, 18.51257], [4.537514, 0.097209, 19.206608], [6.10313, -2.013767, 19.927404], [4.52797, 5.962327, 0.38868], [6.103896, 3.857149, 1.110585], [4.528178, 1.767478, 1.798174], [6.090957, -0.359048, 2.470857], [4.492329, 4.544638, 3.213818], [6.116503, 2.508576, 3.973133], [4.526429, 0.355255, 4.485656], [4.443751, -1.182288, 15.041163], [4.648133, 3.264312, 13.79293], [3.0954, 1.017418, 13.528934], [4.805737, -1.100098, 12.570023], [3.157962, 3.795077, 11.774934], [4.731523, 1.66491, 11.221892], [3.188309, -0.402479, 10.53345], [4.767566, 4.452317, 9.704124], [3.158973, 2.403929, 9.025436], [4.740983, 0.267994, 8.491357], [3.280182, 5.150977, 7.682898], [4.656322, 2.991092, 6.628181], [3.06018, 0.751271, 6.48858], [5.957112, 5.192902, 5.265363], [9.282868, 3.685887, 15.814923], [7.746731, 1.45978, 16.301947], [9.259091, -0.693851, 17.289505], [7.672416, 4.291977, 17.842694], [9.263064, 2.182356, 18.508933], [7.669094, 0.098407, 19.229794], [9.255252, -2.036397, 19.965674], [7.674624, 5.959539, 0.393975], [9.257346, 3.857425, 1.105804], [7.676789, 1.764552, 1.803638], [9.242521, -0.367247, 2.481235], [7.643217, 4.542834, 3.225703], [9.266797, 2.508736, 3.964233], [7.677939, 0.353865, 4.486386], [7.650998, -1.14467, 14.991633], [7.786542, 3.304045, 13.795485], [6.227812, 1.04296, 13.526519], [7.922963, -1.124719, 12.486293], [6.30301, 3.790957, 11.764387], [7.867424, 1.680798, 11.197021], [6.326714, -0.405793, 10.528615], [7.920665, 4.452427, 9.687435], [6.306011, 2.401655, 9.01992], [7.894931, 0.269183, 8.487608], [6.432403, 5.151234, 7.679931], [7.806728, 2.990095, 6.618215], [6.21327, 0.746821, 6.486819], [9.114063, 5.19385, 5.266288], [9.255341, 0.240145, 15.389662]]}}], "run_times": ["r²SCAN equation of state in the DFT code (1 atoms): 13 s on 16 vCPUs (Intel Xeon).", "vibrations with the learned potential PET-OMat (128 atoms): 84 s on 16 vCPUs (AMD EPYC).", "search for sites, and vibrations, with the learned potential PET-OMat, 4 runs (84 to 128 atoms): 110 to 251 s each on 16 vCPUs (AMD EPYC, Intel Xeon).", "r²SCAN relaxation, 7 runs (84 to 128 atoms): 46 to 1,641 s each on 16 vCPUs (AMD EPYC, Intel Xeon).", "r²SCAN relaxation, 3 runs (96 to 129 atoms): 144 to 447 s each on 60 vCPUs (AMD EPYC).", "search for the boundary's structure with the learned potential PET-OMat, 3 runs (84 to 108 atoms): 34 to 50 s each on 16 vCPUs (AMD EPYC)."]}